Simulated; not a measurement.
{"material": "Ru in Pd at 800 K", "family": "solutes at the grain boundaries of liners, plugs and other chip metals", "design": {"metal": "Pd", "solute": "Ru", "kelvin": 800}, "subject": "A solute's segregation to high-angle grain boundaries of a metal", "method": "The DFT code: r²SCAN with PAW at 420 eV and Gaussian smearing of 0.2 eV, extrapolated to none, with spin where the host is Co, and a starting spin on solutes that may keep one. One solute lies in a crystal of 96 to 128 atoms, or at one of three high-angle boundaries in a periodic bicrystal of 80 to 112. The learned potential PET-OMat (or PET-MAD, for Ti, and for O and F in Co, Mo and W) picks up to four sites at each, and DFT relaxes them. The boundaries' widths, the harmonic vibrations and the thermal expansion come from such a potential. White and Coghlan's isotherm combines the sites. Each energy is corrected, from DFT's stress, for the strain that the cell would release if the grain could swell or the boundary widen. The boundary's stiffness is the potential's.", "check_against_measurements": {"summary": "No usable free energy of one solute was found measured in any of these metals, so the checks are on others. On fourteen pairs in Cu, Ni, Al, Pt and Nb, the change between two solutes was 0.28 eV off, against 0.46 for predicting no change, and on ten in Fe it was 0.55 against 0.35, mostly since P and S were 1.1 and 0.7 eV too strong, with nearly every large change in the right direction. The measured values were about 0.6 of ours, so the error grows with the strength. Four pairs in hcp metals were checked, which is too few for a verdict. Ca and Y in Mg (−0.37 and −0.25 eV) were near the −0.32 and −0.27 that we derived from single boundaries' profiles (Mouhib 2024, whose own value from the peak is about −0.16, and Robson 2016). Co and Cr in Zr were too strong by 1.2 and 0.5 eV, against tracer diffusion's −0.07 and 0 (Corvalán Moya 2007), and the cause is unchecked. In an as-grown Ru film, which needn't be at equilibrium, one impurity that segregates in our calculation wasn't enriched at the boundaries (Wang and co-workers). Nothing checks the deepest site or the added volume, and the clean boundaries' energies, which the reports print, failed a check against hot metals, by threefold in W and Mo.", "properties": {"free energy of segregation to the boundaries": {"bar": "unchecked", "least_change_taken_as_resolved": "0.7 eV"}}, "failed": {"a clean boundary's energy": "an error in a change of 0.60 in the logarithm, against a bar of 0.30 and 0.50 for predicting no change"}}, "limits": "Three ordered boundaries stand for a polycrystal's. The sites fill independently, so solutes neither attract nor repel one another, beyond their own images 5 to 10 Å away. Whether the solute would dissolve or precipitate isn't tested. A site is set aside if the boundary rebuilds around it and stays so without the solute. In the small cell one grain can slide about 1 Å towards a solute. Such sites are kept, and their number is rough. A solute with no preference comes out near −0.05 eV, since the sites that are counted can make several monolayers. The boundaries in Ti, hcp Co and Au include twins or other boundaries of low energy, since some that are more general rebuild in the potential. r²SCAN in the DFT code gives hcp Co a fault of −75 mJ/m², against a measured 27 (Korner 1983), and magnetises Pd, which is held nonmagnetic here. The causes are unchecked. A solute with spin starts from one state in each cell, and no lower one is sought. In test cells of non-magnetic metals, of which only Cu's had a grain boundary, other starts lowered none by more than 0.13 eV, except Co in Au (0.7 eV). At the twist boundaries of Ti and hcp Co, the k-mesh lacks some of the cell's symmetry along its long axis, which the DFT code may warn of. The effect wasn't measured.", "values": [{"property": "volume that one dissolved atom adds", "value": -1.868, "unit": "Å³"}, {"property": "free energy of segregation to the boundaries", "value": -0.161, "unit": "eV"}, {"property": "segregation energy at the deepest site that was calculated", "value": -0.415, "unit": "eV"}], "free_energy_of_segregation_eV_by_kelvin": {"400": -0.186, "500": -0.176, "600": -0.169, "700": -0.164, "800": -0.161, "900": -0.16}, "report": "Pd is fcc here, with a = 3.908 Å and a bulk modulus of 184 GPa.\nIn the grain, Ru (in place of one Pd, 12 neighbours at 2.73 Å and the next at 3.91) changes the volume by -1.87 Å³, or -13% of one Pd atom's. The learned potential PET-OMat relaxed that cell, and r²SCAN's forces on it were too small to ask for a further step.\nThe energy to move one Ru from the grain to each site, without vibrations, so that a negative one attracts it. The learned potential PET-OMat picked and first relaxed these sites, and r²SCAN in the DFT code relaxed them further wherever its forces asked for that. A site's number names a place in that clean boundary, and is the same for every solute in this metal. Its count can take in other sites that are nearly alike.\n  Σ5(210) tilt, clean 0.96 J/m² at 0 K:\n    -0.42 eV, counted as 5.9 sites/nm² (in place of one Pd, 0.3 Å from site 1, 9 neighbours at 2.42–2.63 Å and the next at 3.53)\n    -0.33 eV, counted as 5.9 sites/nm² (in place of one Pd, 0.4 Å from site 2, 9 neighbours at 2.41–2.66 Å and the next at 3.42)\n    -0.13 eV, counted as 5.9 sites/nm² (interstitial, 9 neighbours at 2.41–2.67 Å and the next at 3.23)\n    +0.07 eV, counted as 11.7 sites/nm² (in place of one Pd, 0.0 Å from site 6, 12 neighbours at 2.62–2.87 Å and the next at 3.83)\n  Σ9(221) tilt, clean 0.80 J/m² at 0 K:\n    -0.12 eV, counted as 8.7 sites/nm² (in place of one Pd, 0.1 Å from site 1, with like sites only 2.76 Å apart, 10 neighbours at 2.49–2.76 Å and the next at 3.81)\n    +0.04 eV, counted as 17.5 sites/nm² (in place of one Pd, 0.0 Å from site 9, with like sites only 2.75 Å apart, 12 neighbours at 2.69–2.80 Å and the next at 3.85)\n    +0.06 eV, counted as 8.7 sites/nm² (in place of one Pd, 0.1 Å from site 7, with like sites only 2.76 Å apart, 11 neighbours at 2.66–2.75 Å and the next at 3.86)\n  Σ5(100) twist, clean 0.73 J/m² at 0 K:\n    -0.02 eV, counted as 21.0 sites/nm² (in place of one Pd, 0.2 Å from site 1, with like sites only 2.55 Å apart, 10 neighbours at 2.48–3.07 Å and the next at 3.65)\n    +0.05 eV, counted as 26.2 sites/nm² (in place of one Pd, 0.0 Å from site 3, with like sites only 2.72 Å apart, 12 neighbours at 2.67–2.86 Å and the next at 3.89)\n    +0.61 eV, counted as 5.2 sites/nm² (in place of one Pd, 0.0 Å from site 2, 12 neighbours at 2.79–2.84 Å and the next at 3.88)\nTo the three boundaries together, at 800 K and a quarter of a monolayer, the free energy of segregation is -0.16 eV. It would be -0.21 without the vibrations and thermal expansion, which are the learned potential's, on the structures that it relaxed.", "cells": [{"cell": "clean grain", "k_mesh": [6, 6, 6], "energy_eV": -754458.8097940629, "stress_GPa": [[-0.1881, 0.0, 0.0], [0.0, -0.1881, -0.0], [0.0, -0.0, -0.1881]], "total_site_moment_bohr_magnetons": 0.0, "start_made_by": "the ideal lattice", "start_angstrom": {"symbols": ["Pd", "Pd", "Pd", "Pd", "Pd", "Pd", "Pd", "Pd", "Pd", "Pd", "Pd", "Pd", "Pd", "Pd", "Pd", "Pd", "Pd", "Pd", "Pd", "Pd", "Pd", "Pd", "Pd", "Pd", "Pd", "Pd", "Pd", "Pd", "Pd", "Pd", "Pd", "Pd", "Pd", "Pd", "Pd", "Pd", "Pd", "Pd", "Pd", "Pd", "Pd", "Pd", "Pd", "Pd", "Pd", "Pd", "Pd", "Pd", "Pd", "Pd", "Pd", "Pd", "Pd", "Pd", "Pd", "Pd", "Pd", "Pd", "Pd", "Pd", "Pd", "Pd", "Pd", "Pd", "Pd", "Pd", "Pd", "Pd", "Pd", "Pd", "Pd", "Pd", "Pd", "Pd", "Pd", "Pd", "Pd", "Pd", "Pd", "Pd", "Pd", "Pd", "Pd", "Pd", "Pd", "Pd", "Pd", "Pd", "Pd", "Pd", "Pd", "Pd", "Pd", "Pd", "Pd", "Pd", "Pd", "Pd", "Pd", "Pd", "Pd", "Pd", "Pd", "Pd", "Pd", "Pd", "Pd", "Pd"], "cell": [[11.7243, 0.0, 0.0], [0.0, 11.7243, 0.0], [0.0, 0.0, 11.7243]], "positions": [[0.0, 0.0, 0.0], [0.0, 1.95405, 1.95405], [1.95405, 0.0, 1.95405], [1.95405, 1.95405, 0.0], [0.0, 0.0, 3.9081], [0.0, 1.95405, 5.86215], [1.95405, 0.0, 5.86215], [1.95405, 1.95405, 3.9081], [0.0, 0.0, 7.8162], [0.0, 1.95405, 9.77025], [1.95405, 0.0, 9.77025], [1.95405, 1.95405, 7.8162], [0.0, 3.9081, 0.0], [0.0, 5.86215, 1.95405], [1.95405, 3.9081, 1.95405], [1.95405, 5.86215, 0.0], [0.0, 3.9081, 3.9081], [0.0, 5.86215, 5.86215], [1.95405, 3.9081, 5.86215], [1.95405, 5.86215, 3.9081], [0.0, 3.9081, 7.8162], [0.0, 5.86215, 9.77025], [1.95405, 3.9081, 9.77025], [1.95405, 5.86215, 7.8162], [0.0, 7.8162, 0.0], [0.0, 9.77025, 1.95405], [1.95405, 7.8162, 1.95405], [1.95405, 9.77025, 0.0], [0.0, 7.8162, 3.9081], [0.0, 9.77025, 5.86215], [1.95405, 7.8162, 5.86215], [1.95405, 9.77025, 3.9081], [0.0, 7.8162, 7.8162], [0.0, 9.77025, 9.77025], [1.95405, 7.8162, 9.77025], [1.95405, 9.77025, 7.8162], [3.9081, 0.0, 0.0], [3.9081, 1.95405, 1.95405], [5.86215, 0.0, 1.95405], [5.86215, 1.95405, 0.0], [3.9081, 0.0, 3.9081], [3.9081, 1.95405, 5.86215], [5.86215, 0.0, 5.86215], [5.86215, 1.95405, 3.9081], [3.9081, 0.0, 7.8162], [3.9081, 1.95405, 9.77025], [5.86215, 0.0, 9.77025], [5.86215, 1.95405, 7.8162], [3.9081, 3.9081, 0.0], [3.9081, 5.86215, 1.95405], [5.86215, 3.9081, 1.95405], [5.86215, 5.86215, 0.0], [3.9081, 3.9081, 3.9081], [3.9081, 5.86215, 5.86215], [5.86215, 3.9081, 5.86215], [5.86215, 5.86215, 3.9081], [3.9081, 3.9081, 7.8162], [3.9081, 5.86215, 9.77025], [5.86215, 3.9081, 9.77025], [5.86215, 5.86215, 7.8162], [3.9081, 7.8162, 0.0], [3.9081, 9.77025, 1.95405], [5.86215, 7.8162, 1.95405], [5.86215, 9.77025, 0.0], [3.9081, 7.8162, 3.9081], [3.9081, 9.77025, 5.86215], [5.86215, 7.8162, 5.86215], [5.86215, 9.77025, 3.9081], [3.9081, 7.8162, 7.8162], [3.9081, 9.77025, 9.77025], [5.86215, 7.8162, 9.77025], [5.86215, 9.77025, 7.8162], [7.8162, 0.0, 0.0], [7.8162, 1.95405, 1.95405], [9.77025, 0.0, 1.95405], [9.77025, 1.95405, 0.0], [7.8162, 0.0, 3.9081], [7.8162, 1.95405, 5.86215], [9.77025, 0.0, 5.86215], [9.77025, 1.95405, 3.9081], [7.8162, 0.0, 7.8162], [7.8162, 1.95405, 9.77025], [9.77025, 0.0, 9.77025], [9.77025, 1.95405, 7.8162], [7.8162, 3.9081, 0.0], [7.8162, 5.86215, 1.95405], [9.77025, 3.9081, 1.95405], [9.77025, 5.86215, 0.0], [7.8162, 3.9081, 3.9081], [7.8162, 5.86215, 5.86215], [9.77025, 3.9081, 5.86215], [9.77025, 5.86215, 3.9081], [7.8162, 3.9081, 7.8162], [7.8162, 5.86215, 9.77025], [9.77025, 3.9081, 9.77025], [9.77025, 5.86215, 7.8162], [7.8162, 7.8162, 0.0], [7.8162, 9.77025, 1.95405], [9.77025, 7.8162, 1.95405], [9.77025, 9.77025, 0.0], [7.8162, 7.8162, 3.9081], [7.8162, 9.77025, 5.86215], [9.77025, 7.8162, 5.86215], [9.77025, 9.77025, 3.9081], [7.8162, 7.8162, 7.8162], [7.8162, 9.77025, 9.77025], [9.77025, 7.8162, 9.77025], [9.77025, 9.77025, 7.8162]]}, "relaxed_by_dft_angstrom": {"symbols": ["Pd", "Pd", "Pd", "Pd", "Pd", "Pd", "Pd", "Pd", "Pd", "Pd", "Pd", "Pd", "Pd", "Pd", "Pd", "Pd", "Pd", "Pd", "Pd", "Pd", "Pd", "Pd", "Pd", "Pd", "Pd", "Pd", "Pd", "Pd", "Pd", "Pd", "Pd", "Pd", "Pd", "Pd", "Pd", "Pd", "Pd", "Pd", "Pd", "Pd", "Pd", "Pd", "Pd", "Pd", "Pd", "Pd", "Pd", "Pd", "Pd", "Pd", "Pd", "Pd", "Pd", "Pd", "Pd", "Pd", "Pd", "Pd", "Pd", "Pd", "Pd", "Pd", "Pd", "Pd", "Pd", "Pd", "Pd", "Pd", "Pd", "Pd", "Pd", "Pd", "Pd", "Pd", "Pd", "Pd", "Pd", "Pd", "Pd", "Pd", "Pd", "Pd", "Pd", "Pd", "Pd", "Pd", "Pd", "Pd", "Pd", "Pd", "Pd", "Pd", "Pd", "Pd", "Pd", "Pd", "Pd", "Pd", "Pd", "Pd", "Pd", "Pd", "Pd", "Pd", "Pd", "Pd", "Pd", "Pd"], "cell": [[11.7243, 0.0, 0.0], [0.0, 11.7243, 0.0], [0.0, 0.0, 11.7243]], "positions": [[0.0, 0.0, 0.0], [0.0, 1.95405, 1.95405], [1.95405, 0.0, 1.95405], [1.95405, 1.95405, 0.0], [0.0, 0.0, 3.9081], [0.0, 1.95405, 5.86215], [1.95405, 0.0, 5.86215], [1.95405, 1.95405, 3.9081], [0.0, 0.0, 7.8162], [0.0, 1.95405, 9.77025], [1.95405, 0.0, 9.77025], [1.95405, 1.95405, 7.8162], [0.0, 3.9081, 0.0], [0.0, 5.86215, 1.95405], [1.95405, 3.9081, 1.95405], [1.95405, 5.86215, 0.0], [0.0, 3.9081, 3.9081], [0.0, 5.86215, 5.86215], [1.95405, 3.9081, 5.86215], [1.95405, 5.86215, 3.9081], [0.0, 3.9081, 7.8162], [0.0, 5.86215, 9.77025], [1.95405, 3.9081, 9.77025], [1.95405, 5.86215, 7.8162], [0.0, 7.8162, 0.0], [0.0, 9.77025, 1.95405], [1.95405, 7.8162, 1.95405], [1.95405, 9.77025, 0.0], [0.0, 7.8162, 3.9081], [0.0, 9.77025, 5.86215], [1.95405, 7.8162, 5.86215], [1.95405, 9.77025, 3.9081], [0.0, 7.8162, 7.8162], [0.0, 9.77025, 9.77025], [1.95405, 7.8162, 9.77025], [1.95405, 9.77025, 7.8162], [3.9081, 0.0, 0.0], [3.9081, 1.95405, 1.95405], [5.86215, 0.0, 1.95405], [5.86215, 1.95405, 0.0], [3.9081, 0.0, 3.9081], [3.9081, 1.95405, 5.86215], [5.86215, 0.0, 5.86215], [5.86215, 1.95405, 3.9081], [3.9081, 0.0, 7.8162], [3.9081, 1.95405, 9.77025], [5.86215, 0.0, 9.77025], [5.86215, 1.95405, 7.8162], [3.9081, 3.9081, 0.0], [3.9081, 5.86215, 1.95405], [5.86215, 3.9081, 1.95405], [5.86215, 5.86215, 0.0], [3.9081, 3.9081, 3.9081], [3.9081, 5.86215, 5.86215], [5.86215, 3.9081, 5.86215], [5.86215, 5.86215, 3.9081], [3.9081, 3.9081, 7.8162], [3.9081, 5.86215, 9.77025], [5.86215, 3.9081, 9.77025], [5.86215, 5.86215, 7.8162], [3.9081, 7.8162, 0.0], [3.9081, 9.77025, 1.95405], [5.86215, 7.8162, 1.95405], [5.86215, 9.77025, 0.0], [3.9081, 7.8162, 3.9081], [3.9081, 9.77025, 5.86215], [5.86215, 7.8162, 5.86215], [5.86215, 9.77025, 3.9081], [3.9081, 7.8162, 7.8162], [3.9081, 9.77025, 9.77025], [5.86215, 7.8162, 9.77025], [5.86215, 9.77025, 7.8162], [7.8162, 0.0, 0.0], [7.8162, 1.95405, 1.95405], [9.77025, 0.0, 1.95405], [9.77025, 1.95405, 0.0], [7.8162, 0.0, 3.9081], [7.8162, 1.95405, 5.86215], [9.77025, 0.0, 5.86215], [9.77025, 1.95405, 3.9081], [7.8162, 0.0, 7.8162], [7.8162, 1.95405, 9.77025], [9.77025, 0.0, 9.77025], [9.77025, 1.95405, 7.8162], [7.8162, 3.9081, 0.0], [7.8162, 5.86215, 1.95405], [9.77025, 3.9081, 1.95405], [9.77025, 5.86215, 0.0], [7.8162, 3.9081, 3.9081], [7.8162, 5.86215, 5.86215], [9.77025, 3.9081, 5.86215], [9.77025, 5.86215, 3.9081], [7.8162, 3.9081, 7.8162], [7.8162, 5.86215, 9.77025], [9.77025, 3.9081, 9.77025], [9.77025, 5.86215, 7.8162], [7.8162, 7.8162, 0.0], [7.8162, 9.77025, 1.95405], [9.77025, 7.8162, 1.95405], [9.77025, 9.77025, 0.0], [7.8162, 7.8162, 3.9081], [7.8162, 9.77025, 5.86215], [9.77025, 7.8162, 5.86215], [9.77025, 9.77025, 3.9081], [7.8162, 7.8162, 7.8162], [7.8162, 9.77025, 9.77025], [9.77025, 7.8162, 9.77025], [9.77025, 9.77025, 7.8162]]}}, {"cell": "grain with one Ru", "site": "in place of one Pd, 12 neighbours at 2.73 Å and the next at 3.91", "energy_from_the_grain_eV": 0.0, "k_mesh": [6, 6, 6], "energy_eV": -753363.2270923048, "stress_GPa": [[0.0257, -0.0, -0.0], [-0.0, 0.0257, -0.0], [-0.0, -0.0, 0.0257]], "total_site_moment_bohr_magnetons": 0.0, "start_made_by": "relaxation in the learned potential PET-OMat", "start_angstrom": {"symbols": ["Ru", "Pd", "Pd", "Pd", "Pd", "Pd", "Pd", "Pd", "Pd", "Pd", "Pd", "Pd", "Pd", "Pd", "Pd", "Pd", "Pd", "Pd", "Pd", "Pd", "Pd", "Pd", "Pd", "Pd", "Pd", "Pd", "Pd", "Pd", "Pd", "Pd", "Pd", "Pd", "Pd", "Pd", "Pd", "Pd", "Pd", "Pd", "Pd", "Pd", "Pd", "Pd", "Pd", "Pd", "Pd", "Pd", "Pd", "Pd", "Pd", "Pd", "Pd", "Pd", "Pd", "Pd", "Pd", "Pd", "Pd", "Pd", "Pd", "Pd", "Pd", "Pd", "Pd", "Pd", "Pd", "Pd", "Pd", "Pd", "Pd", "Pd", "Pd", "Pd", "Pd", "Pd", "Pd", "Pd", "Pd", "Pd", "Pd", "Pd", "Pd", "Pd", "Pd", "Pd", "Pd", "Pd", "Pd", "Pd", "Pd", "Pd", "Pd", "Pd", "Pd", "Pd", "Pd", "Pd", "Pd", "Pd", "Pd", "Pd", "Pd", "Pd", "Pd", "Pd", "Pd", "Pd", "Pd", "Pd"], "cell": [[11.7243, 0.0, 0.0], [0.0, 11.7243, 0.0], [0.0, 0.0, 11.7243]], "positions": [[0.001141, 0.002503, 0.005775], [0.001141, 1.931873, 1.935145], [1.930512, 0.002503, 1.935145], [1.930512, 1.931873, 0.005775], [0.001141, 0.002503, 3.920338], [0.001141, 1.957184, 5.867925], [1.955822, 0.002503, 5.867925], [1.95187, 1.953232, 3.909664], [0.001141, 0.002503, 7.815513], [0.001141, 1.931873, 9.800705], [1.930512, 0.002503, 9.800705], [1.95187, 1.953232, 7.826186], [0.001141, 3.917066, 0.005775], [0.001141, 5.864653, 1.960456], [1.95187, 3.906392, 1.956504], [1.955822, 5.864653, 0.005775], [0.001141, 3.900493, 3.903765], [0.001141, 5.864653, 5.867925], [1.951774, 3.909329, 5.867925], [1.951774, 5.864653, 3.912601], [0.001141, 3.900493, 7.832085], [0.001141, 5.864653, 9.775394], [1.95187, 3.906392, 9.779346], [1.951774, 5.864653, 7.823249], [0.001141, 7.812241, 0.005775], [0.001141, 9.797433, 1.935145], [1.95187, 7.822914, 1.956504], [1.930512, 9.797433, 0.005775], [0.001141, 7.828813, 3.903765], [0.001141, 9.772122, 5.867925], [1.951774, 7.819977, 5.867925], [1.95187, 9.776074, 3.909664], [0.001141, 7.828813, 7.832085], [0.001141, 9.797433, 9.800705], [1.95187, 7.822914, 9.779346], [1.95187, 9.776074, 7.826186], [3.915704, 0.002503, 0.005775], [3.90503, 1.953232, 1.956504], [5.863291, 0.002503, 1.960456], [5.863291, 1.957184, 0.005775], [3.899131, 0.002503, 3.903765], [3.907967, 1.953136, 5.867925], [5.863291, 0.002503, 5.867925], [5.863291, 1.953136, 3.912601], [3.899131, 0.002503, 7.832085], [3.90503, 1.953232, 9.779346], [5.863291, 0.002503, 9.775394], [5.863291, 1.953136, 7.823249], [3.899131, 3.900493, 0.005775], [3.907967, 5.864653, 1.956408], [5.863291, 3.909329, 1.956408], [5.863291, 5.864653, 0.005775], [3.906969, 3.908331, 3.911603], [3.907228, 5.864653, 5.867925], [5.863291, 3.90859, 5.867925], [5.863291, 5.864653, 3.911862], [3.906969, 3.908331, 7.824247], [3.907967, 5.864653, 9.779443], [5.863291, 3.909329, 9.779443], [5.863291, 5.864653, 7.823988], [3.899131, 7.828813, 0.005775], [3.90503, 9.776074, 1.956504], [5.863291, 7.819977, 1.956408], [5.863291, 9.772122, 0.005775], [3.906969, 7.820975, 3.911603], [3.907967, 9.776171, 5.867925], [5.863291, 7.820716, 5.867925], [5.863291, 9.776171, 3.912601], [3.906969, 7.820975, 7.824247], [3.90503, 9.776074, 9.779346], [5.863291, 7.819977, 9.779443], [5.863291, 9.776171, 7.823249], [7.810879, 0.002503, 0.005775], [7.821553, 1.953232, 1.956504], [9.796071, 0.002503, 1.935145], [9.796071, 1.931873, 0.005775], [7.827452, 0.002503, 3.903765], [7.818616, 1.953136, 5.867925], [9.77076, 0.002503, 5.867925], [9.774712, 1.953232, 3.909664], [7.827452, 0.002503, 7.832085], [7.821553, 1.953232, 9.779346], [9.796071, 0.002503, 9.800705], [9.774712, 1.953232, 7.826186], [7.827452, 3.900493, 0.005775], [7.818616, 5.864653, 1.956408], [9.774712, 3.906392, 1.956504], [9.77076, 5.864653, 0.005775], [7.819614, 3.908331, 3.911603], [7.819355, 5.864653, 5.867925], [9.774809, 3.909329, 5.867925], [9.774809, 5.864653, 3.912601], [7.819614, 3.908331, 7.824247], [7.818616, 5.864653, 9.779443], [9.774712, 3.906392, 9.779346], [9.774809, 5.864653, 7.823249], [7.827452, 7.828813, 0.005775], [7.821553, 9.776074, 1.956504], [9.774712, 7.822914, 1.956504], [9.796071, 9.797433, 0.005775], [7.819614, 7.820975, 3.911603], [7.818616, 9.776171, 5.867925], [9.774809, 7.819977, 5.867925], [9.774712, 9.776074, 3.909664], [7.819614, 7.820975, 7.824247], [7.821553, 9.776074, 9.779346], [9.774712, 7.822914, 9.779346], [9.774712, 9.776074, 7.826186]]}, "relaxed_by_dft_angstrom": {"symbols": ["Ru", "Pd", "Pd", "Pd", "Pd", "Pd", "Pd", "Pd", "Pd", "Pd", "Pd", "Pd", "Pd", "Pd", "Pd", "Pd", "Pd", "Pd", "Pd", "Pd", "Pd", "Pd", "Pd", "Pd", "Pd", "Pd", "Pd", "Pd", "Pd", "Pd", "Pd", "Pd", "Pd", "Pd", "Pd", "Pd", "Pd", "Pd", "Pd", "Pd", "Pd", "Pd", "Pd", "Pd", "Pd", "Pd", "Pd", "Pd", "Pd", "Pd", "Pd", "Pd", "Pd", "Pd", "Pd", "Pd", "Pd", "Pd", "Pd", "Pd", "Pd", "Pd", "Pd", "Pd", "Pd", "Pd", "Pd", "Pd", "Pd", "Pd", "Pd", "Pd", "Pd", "Pd", "Pd", "Pd", "Pd", "Pd", "Pd", "Pd", "Pd", "Pd", "Pd", "Pd", "Pd", "Pd", "Pd", "Pd", "Pd", "Pd", "Pd", "Pd", "Pd", "Pd", "Pd", "Pd", "Pd", "Pd", "Pd", "Pd", "Pd", "Pd", "Pd", "Pd", "Pd", "Pd", "Pd", "Pd"], "cell": [[11.7243, 0.0, 0.0], [0.0, 11.7243, 0.0], [0.0, 0.0, 11.7243]], "positions": [[0.001141, 0.002503, 0.005775], [0.001141, 1.931873, 1.935145], [1.930511, 0.002503, 1.935145], [1.930511, 1.931873, 0.005775], [0.001141, 0.002503, 3.920338], [0.001141, 1.957184, 5.867925], [1.955822, 0.002503, 5.867925], [1.95187, 1.953232, 3.909664], [0.001141, 0.002503, 7.815513], [0.001141, 1.931873, 9.800705], [1.930511, 0.002503, 9.800705], [1.95187, 1.953232, 7.826186], [0.001141, 3.917066, 0.005775], [0.001141, 5.864653, 1.960456], [1.95187, 3.906392, 1.956504], [1.955822, 5.864653, 0.005775], [0.001141, 3.900493, 3.903765], [0.001141, 5.864653, 5.867925], [1.951774, 3.909329, 5.867925], [1.951774, 5.864653, 3.912601], [0.001141, 3.900493, 7.832085], [0.001141, 5.864653, 9.775394], [1.95187, 3.906392, 9.779346], [1.951774, 5.864653, 7.823249], [0.001141, 7.812241, 0.005775], [0.001141, 9.797433, 1.935145], [1.95187, 7.822914, 1.956504], [1.930511, 9.797433, 0.005775], [0.001141, 7.828813, 3.903765], [0.001141, 9.772122, 5.867925], [1.951774, 7.819977, 5.867925], [1.95187, 9.776074, 3.909664], [0.001141, 7.828813, 7.832085], [0.001141, 9.797433, 9.800705], [1.95187, 7.822914, 9.779346], [1.95187, 9.776074, 7.826186], [3.915704, 0.002503, 0.005775], [3.90503, 1.953232, 1.956504], [5.863291, 0.002503, 1.960456], [5.863291, 1.957184, 0.005775], [3.899131, 0.002503, 3.903765], [3.907967, 1.953136, 5.867925], [5.863291, 0.002503, 5.867925], [5.863291, 1.953136, 3.912601], [3.899131, 0.002503, 7.832085], [3.90503, 1.953232, 9.779346], [5.863291, 0.002503, 9.775394], [5.863291, 1.953136, 7.823249], [3.899131, 3.900493, 0.005775], [3.907967, 5.864653, 1.956408], [5.863291, 3.909329, 1.956408], [5.863291, 5.864653, 0.005775], [3.906969, 3.908331, 3.911603], [3.907228, 5.864653, 5.867925], [5.863291, 3.90859, 5.867925], [5.863291, 5.864653, 3.911862], [3.906969, 3.908331, 7.824247], [3.907967, 5.864653, 9.779443], [5.863291, 3.909329, 9.779443], [5.863291, 5.864653, 7.823988], [3.899131, 7.828813, 0.005775], [3.90503, 9.776074, 1.956504], [5.863291, 7.819977, 1.956408], [5.863291, 9.772122, 0.005775], [3.906969, 7.820975, 3.911603], [3.907967, 9.776171, 5.867925], [5.863291, 7.820716, 5.867925], [5.863291, 9.776171, 3.912601], [3.906969, 7.820975, 7.824247], [3.90503, 9.776074, 9.779346], [5.863291, 7.819977, 9.779443], [5.863291, 9.776171, 7.823249], [7.810879, 0.002503, 0.005775], [7.821552, 1.953232, 1.956504], [9.796071, 0.002503, 1.935145], [9.796071, 1.931873, 0.005775], [7.827451, 0.002503, 3.903765], [7.818615, 1.953136, 5.867925], [9.77076, 0.002503, 5.867925], [9.774712, 1.953232, 3.909664], [7.827451, 0.002503, 7.832085], [7.821552, 1.953232, 9.779346], [9.796071, 0.002503, 9.800705], [9.774712, 1.953232, 7.826186], [7.827451, 3.900493, 0.005775], [7.818615, 5.864653, 1.956408], [9.774712, 3.906392, 1.956504], [9.77076, 5.864653, 0.005775], [7.819613, 3.908331, 3.911603], [7.819354, 5.864653, 5.867925], [9.774809, 3.909329, 5.867925], [9.774809, 5.864653, 3.912601], [7.819613, 3.908331, 7.824247], [7.818615, 5.864653, 9.779443], [9.774712, 3.906392, 9.779346], [9.774809, 5.864653, 7.823249], [7.827451, 7.828813, 0.005775], [7.821552, 9.776074, 1.956504], [9.774712, 7.822914, 1.956504], [9.796071, 9.797433, 0.005775], [7.819613, 7.820975, 3.911603], [7.818615, 9.776171, 5.867925], [9.774809, 7.819977, 5.867925], [9.774712, 9.776074, 3.909664], [7.819613, 7.820975, 7.824247], [7.821552, 9.776074, 9.779346], [9.774712, 7.822914, 9.779346], [9.774712, 9.776074, 7.826186]]}}, {"cell": "clean Σ5(210) tilt boundary", "k_mesh": [4, 4, 2], "energy_eV": -614736.0621304845, "stress_GPa": [[2.4553, -0.009, 0.0613], [-0.009, 2.2455, 0.0176], [0.0613, 0.0176, -0.5007]], "total_site_moment_bohr_magnetons": 0.0, "start_made_by": "relaxation in the learned potential PET-OMat", "start_angstrom": {"symbols": ["Pd", "Pd", "Pd", "Pd", "Pd", "Pd", "Pd", "Pd", "Pd", "Pd", "Pd", "Pd", "Pd", "Pd", "Pd", "Pd", "Pd", "Pd", "Pd", "Pd", "Pd", "Pd", "Pd", "Pd", "Pd", "Pd", "Pd", "Pd", "Pd", "Pd", "Pd", "Pd", "Pd", "Pd", "Pd", "Pd", "Pd", "Pd", "Pd", "Pd", "Pd", "Pd", "Pd", "Pd", "Pd", "Pd", "Pd", "Pd", "Pd", "Pd", "Pd", "Pd", "Pd", "Pd", "Pd", "Pd", "Pd", "Pd", "Pd", "Pd", "Pd", "Pd", "Pd", "Pd", "Pd", "Pd", "Pd", "Pd", "Pd", "Pd", "Pd", "Pd", "Pd", "Pd", "Pd", "Pd", "Pd", "Pd", "Pd", "Pd", "Pd", "Pd", "Pd", "Pd", "Pd", "Pd", "Pd", "Pd"], "cell": [[7.8162, 0.0, 0.0], [0.0, 8.738777, 0.0], [-1.921483, 1.092347, 19.982565]], "positions": [[0.003328, 1.117722, 15.437052], [1.962753, 2.862383, 16.657819], [0.008077, 4.580934, 17.268816], [0.009167, 1.916829, 18.228467], [1.964155, 3.718393, 19.146506], [5.872721, 1.090583, 19.993841], [1.932519, 1.739813, 0.858611], [3.887507, 3.541377, 1.77665], [3.888597, 0.877273, 2.736301], [1.933921, 2.595823, 3.347298], [1.939297, 8.709873, 4.568064], [1.952086, 2.765202, 14.203869], [3.906492, 4.481781, 13.620165], [-0.002989, 1.815455, 12.638717], [1.949822, 3.610019, 11.7161], [1.949211, 0.979267, 10.899016], [-0.005713, 2.729103, 10.002558], [1.947464, 4.47894, 9.1061], [1.946852, 1.848188, 8.289016], [3.899663, 3.642751, 7.3664], [-0.009818, 0.976425, 6.384951], [1.944588, 2.693004, 5.801248], [1.957378, 5.48711, 15.437052], [3.916803, 7.231772, 16.657819], [1.962127, 8.950322, 17.268816], [1.963217, 6.286218, 18.228467], [3.918205, 8.087782, 19.146506], [0.010571, 5.459971, 19.993841], [3.886569, 6.109202, 0.858611], [5.841557, 7.910766, 1.77665], [5.842647, 5.246661, 2.736301], [3.887971, 6.965212, 3.347298], [3.893347, 4.340485, 4.568064], [3.906136, 7.134591, 14.203869], [5.860542, 8.85117, 13.620165], [1.951061, 6.184844, 12.638717], [3.903872, 7.979407, 11.7161], [3.903261, 5.348656, 10.899016], [1.948337, 7.098492, 10.002558], [3.901514, 8.848328, 9.1061], [3.900902, 6.217576, 8.289016], [5.853713, 8.01214, 7.3664], [1.944232, 5.345814, 6.384951], [3.898638, 7.062393, 5.801248], [3.911428, 1.117722, 15.437052], [5.870853, 2.862383, 16.657819], [3.916177, 4.580934, 17.268816], [3.917267, 1.916829, 18.228467], [5.872255, 3.718393, 19.146506], [1.964621, 1.090583, 19.993841], [5.840619, 1.739813, 0.858611], [-0.020593, 3.541377, 1.77665], [-0.019503, 0.877273, 2.736301], [5.842021, 2.595823, 3.347298], [5.847397, 8.709873, 4.568064], [5.860186, 2.765202, 14.203869], [-0.001608, 4.481781, 13.620165], [3.905111, 1.815455, 12.638717], [5.857922, 3.610019, 11.7161], [5.857311, 0.979267, 10.899016], [3.902387, 2.729103, 10.002558], [5.855564, 4.47894, 9.1061], [5.854952, 1.848188, 8.289016], [-0.008437, 3.642751, 7.3664], [3.898282, 0.976425, 6.384951], [5.852688, 2.693004, 5.801248], [5.865478, 5.48711, 15.437052], [0.008703, 7.231772, 16.657819], [5.870227, 8.950322, 17.268816], [5.871317, 6.286218, 18.228467], [0.010105, 8.087782, 19.146506], [3.918671, 5.459971, 19.993841], [-0.021531, 6.109202, 0.858611], [1.933457, 7.910766, 1.77665], [1.934547, 5.246661, 2.736301], [-0.020129, 6.965212, 3.347298], [-0.014753, 4.340485, 4.568064], [-0.001964, 7.134591, 14.203869], [1.952442, 8.85117, 13.620165], [5.859161, 6.184844, 12.638717], [-0.004228, 7.979407, 11.7161], [-0.004839, 5.348656, 10.899016], [5.856437, 7.098492, 10.002558], [-0.006586, 8.848328, 9.1061], [-0.007198, 6.217576, 8.289016], [1.945613, 8.01214, 7.3664], [5.852332, 5.345814, 6.384951], [-0.009462, 7.062393, 5.801248]]}, "relaxed_by_dft_angstrom": {"symbols": ["Pd", "Pd", "Pd", "Pd", "Pd", "Pd", "Pd", "Pd", "Pd", "Pd", "Pd", "Pd", "Pd", "Pd", "Pd", "Pd", "Pd", "Pd", "Pd", "Pd", "Pd", "Pd", "Pd", "Pd", "Pd", "Pd", "Pd", "Pd", "Pd", "Pd", "Pd", "Pd", "Pd", "Pd", "Pd", "Pd", "Pd", "Pd", "Pd", "Pd", "Pd", "Pd", "Pd", "Pd", "Pd", "Pd", "Pd", "Pd", "Pd", "Pd", "Pd", "Pd", "Pd", "Pd", "Pd", "Pd", "Pd", "Pd", "Pd", "Pd", "Pd", "Pd", "Pd", "Pd", "Pd", "Pd", "Pd", "Pd", "Pd", "Pd", "Pd", "Pd", "Pd", "Pd", "Pd", "Pd", "Pd", "Pd", "Pd", "Pd", "Pd", "Pd", "Pd", "Pd", "Pd", "Pd", "Pd", "Pd"], "cell": [[7.8162, 0.0, 0.0], [0.0, 8.738777, 0.0], [-1.921483, 1.092347, 19.982565]], "positions": [[0.003328, 1.117722, 15.437052], [1.962753, 2.862383, 16.657819], [0.008077, 4.580934, 17.268816], [0.009167, 1.916829, 18.228467], [1.964155, 3.718393, 19.146506], [5.872721, 1.090583, 19.993841], [1.932519, 1.739813, 0.858611], [3.887507, 3.541377, 1.77665], [3.888597, 0.877273, 2.736301], [1.933921, 2.595823, 3.347298], [1.939297, 8.709873, 4.568064], [1.952086, 2.765202, 14.203869], [3.906492, 4.481781, 13.620165], [-0.002989, 1.815455, 12.638717], [1.949822, 3.610019, 11.7161], [1.949211, 0.979267, 10.899016], [-0.005713, 2.729103, 10.002558], [1.947464, 4.47894, 9.1061], [1.946852, 1.848188, 8.289016], [3.899663, 3.642751, 7.3664], [-0.009818, 0.976425, 6.384951], [1.944588, 2.693004, 5.801248], [1.957378, 5.48711, 15.437052], [3.916803, 7.231772, 16.657819], [1.962127, 8.950322, 17.268816], [1.963217, 6.286218, 18.228467], [3.918205, 8.087782, 19.146506], [0.010571, 5.459971, 19.993841], [3.886569, 6.109202, 0.858611], [5.841557, 7.910766, 1.77665], [5.842647, 5.246661, 2.736301], [3.887971, 6.965212, 3.347298], [3.893347, 4.340485, 4.568064], [3.906136, 7.134591, 14.203869], [5.860542, 8.85117, 13.620165], [1.951061, 6.184844, 12.638717], [3.903872, 7.979407, 11.7161], [3.903261, 5.348656, 10.899016], [1.948337, 7.098492, 10.002558], [3.901514, 8.848328, 9.1061], [3.900902, 6.217576, 8.289016], [5.853713, 8.01214, 7.3664], [1.944232, 5.345814, 6.384951], [3.898638, 7.062393, 5.801248], [3.911428, 1.117722, 15.437052], [5.870853, 2.862383, 16.657819], [3.916177, 4.580934, 17.268816], [3.917267, 1.916829, 18.228467], [5.872255, 3.718393, 19.146506], [1.964621, 1.090583, 19.993841], [5.840619, 1.739813, 0.858611], [-0.020593, 3.541377, 1.77665], [-0.019503, 0.877273, 2.736301], [5.842021, 2.595823, 3.347298], [5.847397, 8.709873, 4.568064], [5.860186, 2.765202, 14.203869], [-0.001608, 4.481781, 13.620165], [3.905111, 1.815455, 12.638717], [5.857922, 3.610019, 11.7161], [5.857311, 0.979267, 10.899016], [3.902387, 2.729103, 10.002558], [5.855564, 4.47894, 9.1061], [5.854952, 1.848188, 8.289016], [-0.008437, 3.642751, 7.3664], [3.898282, 0.976425, 6.384951], [5.852688, 2.693004, 5.801248], [5.865478, 5.48711, 15.437052], [0.008703, 7.231772, 16.657819], [5.870227, 8.950322, 17.268816], [5.871317, 6.286218, 18.228467], [0.010105, 8.087782, 19.146506], [3.918671, 5.459971, 19.993841], [-0.021531, 6.109202, 0.858611], [1.933457, 7.910766, 1.77665], [1.934547, 5.246661, 2.736301], [-0.020129, 6.965212, 3.347298], [-0.014753, 4.340485, 4.568064], [-0.001964, 7.134591, 14.203869], [1.952442, 8.85117, 13.620165], [5.859161, 6.184844, 12.638717], [-0.004228, 7.979407, 11.7161], [-0.004839, 5.348656, 10.899016], [5.856437, 7.098492, 10.002558], [-0.006586, 8.848328, 9.1061], [-0.007198, 6.217576, 8.289016], [1.945613, 8.01214, 7.3664], [5.852332, 5.345814, 6.384951], [-0.009462, 7.062393, 5.801248]]}}, {"cell": "Σ5(210) tilt boundary with one Ru", "site": "in place of one Pd, 0.3 Å from site 1, 9 neighbours at 2.42–2.63 Å and the next at 3.53", "energy_from_the_grain_eV": -0.415, "k_mesh": [4, 4, 2], "energy_eV": -613640.8832233192, "stress_GPa": [[2.5719, 0.0007, 0.0626], [0.0007, 2.2404, -0.1916], [0.0626, -0.1916, 0.2603]], "total_site_moment_bohr_magnetons": 0.0, "start_made_by": "relaxation in the learned potential PET-OMat", "start_angstrom": {"symbols": ["Pd", "Pd", "Pd", "Pd", "Pd", "Pd", "Pd", "Pd", "Pd", "Pd", "Pd", "Pd", "Pd", "Pd", "Pd", "Pd", "Pd", "Pd", "Pd", "Pd", "Pd", "Pd", "Pd", "Pd", "Pd", "Pd", "Pd", "Pd", "Pd", "Pd", "Pd", "Pd", "Pd", "Pd", "Pd", "Pd", "Pd", "Pd", "Pd", "Pd", "Pd", "Pd", "Pd", "Ru", "Pd", "Pd", "Pd", "Pd", "Pd", "Pd", "Pd", "Pd", "Pd", "Pd", "Pd", "Pd", "Pd", "Pd", "Pd", "Pd", "Pd", "Pd", "Pd", "Pd", "Pd", "Pd", "Pd", "Pd", "Pd", "Pd", "Pd", "Pd", "Pd", "Pd", "Pd", "Pd", "Pd", "Pd", "Pd", "Pd", "Pd", "Pd", "Pd", "Pd", "Pd", "Pd", "Pd", "Pd"], "cell": [[7.8162, 0.0, 0.0], [0.0, 8.738777, 0.0], [-1.921483, 1.092347, 19.982565]], "positions": [[0.002008, 1.118298, 15.43759], [1.963879, 2.723132, 16.659588], [0.010129, 4.440106, 17.268202], [0.011091, 1.761832, 18.23918], [1.966675, 3.560097, 19.152171], [5.876047, 0.922726, 20.019421], [1.938967, 1.563996, 0.873305], [3.889672, 3.345009, 1.781923], [3.890792, 0.690052, 2.751754], [1.925652, 2.403433, 3.377862], [1.974876, 8.620913, 4.597662], [1.948003, 2.906988, 14.204998], [3.904592, 4.623442, 13.600212], [-0.005225, 1.963297, 12.63904], [1.950923, 3.760446, 11.703131], [1.949069, 1.125612, 10.91], [-0.007479, 2.882312, 9.991547], [1.9516, 4.633724, 9.05952], [1.927728, 1.984239, 8.300033], [3.898185, 3.751715, 7.350207], [-0.011314, 1.084146, 6.362076], [1.895539, 2.83381, 5.818518], [1.956902, 5.488925, 15.44645], [3.919215, 7.094367, 16.689034], [1.964081, 8.808336, 17.265913], [1.964346, 6.140914, 18.26093], [3.911384, 7.933432, 19.187074], [0.018968, 5.300783, 20.01482], [3.889224, 5.954433, 0.950174], [5.813695, 7.72834, 1.829135], [5.845619, 5.068312, 2.746265], [3.890824, 6.739729, 3.560804], [3.893238, 4.14621, 4.509228], [3.903453, 7.264392, 14.233364], [5.858772, 8.988263, 13.612572], [1.952653, 6.326811, 12.644831], [3.901795, 8.118174, 11.737437], [3.901843, 5.500269, 10.861175], [1.95425, 7.242978, 10.008565], [3.899909, 8.999207, 9.120925], [3.899051, 6.359922, 8.223335], [5.842099, 8.141481, 7.36872], [2.098028, 5.540574, 6.185563], [3.895973, 7.385156, 5.892453], [3.913608, 1.119498, 15.439128], [5.87223, 2.723861, 16.663811], [3.917465, 4.439539, 17.268261], [3.919021, 1.762205, 18.239748], [5.875031, 3.558968, 19.160172], [1.967079, 0.928512, 20.008817], [5.839918, 1.563973, 0.873016], [-0.018432, 3.356626, 1.789929], [-0.01703, 0.693184, 2.742438], [5.855311, 2.403127, 3.377422], [5.812743, 8.622324, 4.597861], [5.858695, 2.905937, 14.207544], [-0.003942, 4.62439, 13.594296], [3.90317, 1.964273, 12.644175], [5.853423, 3.759733, 11.704124], [5.854159, 1.125479, 10.909354], [3.900964, 2.877313, 9.995443], [5.847908, 4.633719, 9.0595], [5.870571, 1.983816, 8.299571], [-0.010422, 3.857344, 7.341988], [3.89635, 1.137447, 6.367957], [5.896144, 2.833271, 5.818202], [5.866607, 5.488558, 15.446292], [0.008544, 7.096206, 16.684895], [5.871757, 8.808351, 17.278642], [5.873962, 6.138806, 18.260057], [0.022368, 7.933105, 19.18588], [3.915765, 5.300977, 20.014144], [-0.01879, 5.947016, 0.894121], [1.965886, 7.728186, 1.829304], [1.935597, 5.068495, 2.746547], [-0.01804, 6.816705, 3.378678], [-0.014886, 4.325957, 4.559427], [-0.004591, 7.263305, 14.226693], [1.950436, 8.989029, 13.615886], [5.853394, 6.326671, 12.645036], [-0.005537, 8.118151, 11.729059], [-0.006978, 5.495701, 10.882553], [5.847232, 7.243274, 10.008336], [-0.007944, 8.979322, 9.104231], [-0.008644, 6.36276, 8.29002], [1.953599, 8.141764, 7.369309], [5.694149, 5.54105, 6.180825], [-0.012273, 7.134594, 5.820043]]}, "relaxed_by_dft_angstrom": {"symbols": ["Pd", "Pd", "Pd", "Pd", "Pd", "Pd", "Pd", "Pd", "Pd", "Pd", "Pd", "Pd", "Pd", "Pd", "Pd", "Pd", "Pd", "Pd", "Pd", "Pd", "Pd", "Pd", "Pd", "Pd", "Pd", "Pd", "Pd", "Pd", "Pd", "Pd", "Pd", "Pd", "Pd", "Pd", "Pd", "Pd", "Pd", "Pd", "Pd", "Pd", "Pd", "Pd", "Pd", "Ru", "Pd", "Pd", "Pd", "Pd", "Pd", "Pd", "Pd", "Pd", "Pd", "Pd", "Pd", "Pd", "Pd", "Pd", "Pd", "Pd", "Pd", "Pd", "Pd", "Pd", "Pd", "Pd", "Pd", "Pd", "Pd", "Pd", "Pd", "Pd", "Pd", "Pd", "Pd", "Pd", "Pd", "Pd", "Pd", "Pd", "Pd", "Pd", "Pd", "Pd", "Pd", "Pd", "Pd", "Pd"], "cell": [[7.8162, 0.0, 0.0], [0.0, 8.738777, 0.0], [-1.921483, 1.092347, 19.982565]], "positions": [[-0.000135, 1.125588, 15.437058], [1.963294, 2.71577, 16.661226], [0.012122, 4.434578, 17.258924], [0.011623, 1.757285, 18.23915], [1.96588, 3.557172, 19.150983], [5.874892, 0.919777, 20.015442], [1.937763, 1.560267, 0.871792], [3.889664, 3.341743, 1.784443], [3.891005, 0.685018, 2.750759], [1.923857, 2.393374, 3.378553], [1.976026, 8.620829, 4.59232], [1.950347, 2.917713, 14.202411], [3.905845, 4.627965, 13.607066], [-0.005286, 1.961773, 12.645689], [1.949984, 3.760068, 11.70135], [1.946334, 1.1216, 10.917266], [-0.00773, 2.886664, 9.997184], [1.946619, 4.645704, 9.05696], [1.923718, 1.992567, 8.308438], [3.898506, 3.758433, 7.360584], [-0.010848, 1.094719, 6.351769], [1.905484, 2.84279, 5.824681], [1.955933, 5.496276, 15.442879], [3.918301, 7.088182, 16.690877], [1.963359, 8.80236, 17.256963], [1.964369, 6.137264, 18.262719], [3.910553, 7.929927, 19.186712], [0.018704, 5.295566, 20.012855], [3.888969, 5.952267, 0.950341], [5.816235, 7.724036, 1.827565], [5.847728, 5.063245, 2.748342], [3.891133, 6.732505, 3.557105], [3.894135, 4.140793, 4.50318], [3.902878, 7.272904, 14.229892], [5.858619, 8.99074, 13.628032], [1.954288, 6.327059, 12.646309], [3.901671, 8.118198, 11.735709], [3.901667, 5.496009, 10.860038], [1.953492, 7.246269, 10.010234], [3.90006, 9.010461, 9.125249], [3.899355, 6.368653, 8.224656], [5.841974, 8.147458, 7.369225], [2.097663, 5.541936, 6.167725], [3.896852, 7.384055, 5.886365], [3.914226, 1.127536, 15.437771], [5.871992, 2.72086, 16.665976], [3.914446, 4.434194, 17.258326], [3.91719, 1.757473, 18.239609], [5.873954, 3.553535, 19.156641], [1.966179, 0.924744, 20.008141], [5.839426, 1.560245, 0.871821], [-0.018182, 3.350558, 1.785305], [-0.017145, 0.683671, 2.743336], [5.85714, 2.393207, 3.378049], [5.813374, 8.620321, 4.591663], [5.856362, 2.913356, 14.204882], [-0.004861, 4.627737, 13.60642], [3.903127, 1.964427, 12.645478], [5.853615, 3.759853, 11.70241], [5.856599, 1.121208, 10.91691], [3.900985, 2.880157, 9.995461], [5.853137, 4.645998, 9.056564], [5.87563, 1.992389, 8.307964], [-0.010084, 3.864744, 7.343244], [3.897559, 1.135927, 6.368333], [5.888996, 2.84288, 5.823958], [5.86623, 5.493025, 15.445726], [0.009122, 7.089065, 16.687632], [5.871261, 8.802654, 17.269033], [5.873012, 6.131003, 18.26015], [0.021372, 7.929213, 19.185386], [3.914415, 5.295718, 20.012709], [-0.019266, 5.942421, 0.891948], [1.963701, 7.723952, 1.827668], [1.934538, 5.063509, 2.748225], [-0.017613, 6.807814, 3.379095], [-0.013135, 4.303045, 4.550514], [-0.003494, 7.272305, 14.225011], [1.951127, 8.993331, 13.631154], [5.851884, 6.327602, 12.646755], [-0.005612, 8.114751, 11.73221], [-0.007129, 5.493549, 10.889756], [5.84798, 7.246389, 10.009963], [-0.008163, 8.986933, 9.108579], [-0.00825, 6.376466, 8.294578], [1.954454, 8.147884, 7.369749], [5.696028, 5.542033, 6.16477], [-0.010716, 7.147609, 5.823544]]}}, {"cell": "Σ5(210) tilt boundary with one Ru", "site": "in place of one Pd, 0.4 Å from site 2, 9 neighbours at 2.41–2.66 Å and the next at 3.42", "energy_from_the_grain_eV": -0.335, "k_mesh": [4, 4, 2], "energy_eV": -613640.8039456106, "stress_GPa": [[2.5928, -0.0071, 0.066], [-0.0071, 2.215, 0.3831], [0.066, 0.3831, 0.2141]], "total_site_moment_bohr_magnetons": 0.0, "start_made_by": "relaxation in the learned potential PET-OMat", "start_angstrom": {"symbols": ["Pd", "Pd", "Pd", "Pd", "Pd", "Pd", "Pd", "Pd", "Pd", "Pd", "Pd", "Pd", "Pd", "Pd", "Pd", "Pd", "Pd", "Pd", "Pd", "Pd", "Pd", "Pd", "Pd", "Pd", "Pd", "Pd", "Pd", "Pd", "Pd", "Pd", "Pd", "Pd", "Pd", "Pd", "Pd", "Pd", "Pd", "Pd", "Pd", "Pd", "Pd", "Pd", "Pd", "Pd", "Pd", "Pd", "Pd", "Pd", "Pd", "Pd", "Pd", "Pd", "Pd", "Pd", "Pd", "Pd", "Pd", "Pd", "Pd", "Pd", "Pd", "Pd", "Pd", "Pd", "Pd", "Pd", "Pd", "Ru", "Pd", "Pd", "Pd", "Pd", "Pd", "Pd", "Pd", "Pd", "Pd", "Pd", "Pd", "Pd", "Pd", "Pd", "Pd", "Pd", "Pd", "Pd", "Pd", "Pd"], "cell": [[7.8162, 0.0, 0.0], [0.0, 8.738777, 0.0], [-1.921483, 1.092347, 19.982565]], "positions": [[0.003749, 1.257817, 15.392298], [1.998455, 2.666786, 16.682061], [0.006632, 4.372949, 17.259038], [0.007459, 1.756011, 18.22716], [1.978557, 3.534661, 19.165877], [5.876329, 0.892484, 19.955144], [1.932297, 1.55327, 0.868305], [3.884934, 3.356708, 1.795364], [3.885814, 0.695917, 2.707479], [1.933994, 2.421117, 3.371264], [1.940264, 8.656772, 4.559457], [1.961615, 2.977626, 14.230997], [3.906897, 4.68493, 13.623388], [-0.002222, 2.023706, 12.648313], [1.94808, 3.79534, 11.727981], [1.943895, 1.146698, 10.914355], [-0.004501, 2.892003, 10.007686], [1.948743, 4.632569, 9.108346], [1.947715, 1.985005, 8.299332], [3.900668, 3.776003, 7.372577], [-0.008785, 1.093631, 6.364148], [1.943977, 2.807265, 5.807648], [1.919633, 5.548433, 15.471005], [3.913898, 7.091683, 16.671285], [1.825698, 8.703205, 17.105452], [1.951929, 6.105103, 18.235087], [3.917908, 7.894253, 19.144592], [0.01064, 5.266445, 20.011315], [3.881918, 5.92596, 0.874526], [5.840985, 7.723394, 1.766182], [5.842357, 5.072986, 2.728789], [3.885826, 6.807055, 3.370253], [3.895147, 4.294065, 4.564403], [3.906046, 7.309388, 14.224217], [5.857298, 9.048986, 13.619253], [1.923089, 6.382205, 12.685464], [3.905002, 8.153915, 11.739548], [3.904022, 5.525042, 10.922447], [1.940546, 7.259505, 10.031149], [3.902595, 8.996435, 9.120246], [3.901841, 6.359028, 8.308574], [5.855033, 8.143172, 7.37918], [1.944681, 5.46575, 6.363584], [3.898848, 7.175495, 5.812801], [3.910114, 1.107391, 15.437321], [5.83141, 2.666094, 16.680919], [3.91552, 4.411693, 17.252193], [3.916948, 1.664031, 18.216069], [5.857416, 3.534765, 19.165643], [1.960637, 0.892775, 19.954292], [5.840799, 1.551718, 0.860807], [-0.0186, 3.356293, 1.795383], [-0.016852, 0.69572, 2.708663], [5.841645, 2.421689, 3.364525], [5.846238, 8.657378, 4.555323], [5.851277, 2.977652, 14.23033], [-0.001293, 4.689983, 13.629792], [3.905515, 2.013954, 12.652618], [5.861385, 3.794955, 11.727729], [5.864416, 1.147306, 10.914149], [3.903078, 2.892204, 10.013512], [5.855621, 4.632448, 9.109391], [5.855398, 1.985672, 8.298451], [-0.009099, 3.77463, 7.370425], [3.897355, 1.093053, 6.368317], [5.850998, 2.802829, 5.804052], [5.903436, 5.549466, 15.472111], [0.007163, 6.867331, 16.751266], [6.004052, 8.702317, 17.104788], [5.881083, 6.105973, 18.235136], [0.00959, 7.895321, 19.09596], [3.918725, 5.284443, 19.990436], [-0.017185, 5.92548, 0.874102], [1.93342, 7.714253, 1.748334], [1.93475, 5.072999, 2.739297], [-0.018457, 6.806379, 3.367799], [-0.017114, 4.293169, 4.563736], [-0.001604, 7.388958, 14.394642], [1.956229, 9.048821, 13.619346], [5.888052, 6.381465, 12.686088], [-0.003696, 8.147754, 11.793152], [-0.004113, 5.51945, 10.911684], [5.865838, 7.259672, 10.031581], [-0.005945, 8.996363, 9.120804], [-0.006894, 6.356502, 8.299851], [1.944722, 8.141868, 7.379658], [5.852413, 5.463872, 6.363846], [-0.011539, 7.176023, 5.808374]]}, "relaxed_by_dft_angstrom": {"symbols": ["Pd", "Pd", "Pd", "Pd", "Pd", "Pd", "Pd", "Pd", "Pd", "Pd", "Pd", "Pd", "Pd", "Pd", "Pd", "Pd", "Pd", "Pd", "Pd", "Pd", "Pd", "Pd", "Pd", "Pd", "Pd", "Pd", "Pd", "Pd", "Pd", "Pd", "Pd", "Pd", "Pd", "Pd", "Pd", "Pd", "Pd", "Pd", "Pd", "Pd", "Pd", "Pd", "Pd", "Pd", "Pd", "Pd", "Pd", "Pd", "Pd", "Pd", "Pd", "Pd", "Pd", "Pd", "Pd", "Pd", "Pd", "Pd", "Pd", "Pd", "Pd", "Pd", "Pd", "Pd", "Pd", "Pd", "Pd", "Ru", "Pd", "Pd", "Pd", "Pd", "Pd", "Pd", "Pd", "Pd", "Pd", "Pd", "Pd", "Pd", "Pd", "Pd", "Pd", "Pd", "Pd", "Pd", "Pd", "Pd"], "cell": [[7.8162, 0.0, 0.0], [0.0, 8.738777, 0.0], [-1.921483, 1.092347, 19.982565]], "positions": [[0.002492, 1.263099, 15.388578], [1.991527, 2.658349, 16.683229], [0.007478, 4.373036, 17.26176], [0.008006, 1.75153, 18.232684], [1.982883, 3.531532, 19.167205], [5.871514, 0.886813, 19.955952], [1.932147, 1.550517, 0.864498], [3.889802, 3.351612, 1.799767], [3.886739, 0.686591, 2.711024], [1.93326, 2.410187, 3.369863], [1.941336, 8.655439, 4.557042], [1.964224, 2.987544, 14.225976], [3.906781, 4.694566, 13.627495], [-0.002889, 2.023663, 12.650649], [1.94827, 3.79334, 11.722722], [1.942588, 1.142333, 10.916712], [-0.005311, 2.894332, 10.009133], [1.946664, 4.643919, 9.103263], [1.945231, 1.994958, 8.303319], [3.899808, 3.78498, 7.377269], [-0.008594, 1.100322, 6.348929], [1.945952, 2.816049, 5.810291], [1.91941, 5.549155, 15.466043], [3.9155, 7.076956, 16.672979], [1.826884, 8.699145, 17.091402], [1.951086, 6.100245, 18.233531], [3.917365, 7.886147, 19.144451], [0.010336, 5.260891, 20.019338], [3.883141, 5.92236, 0.875812], [5.84063, 7.717193, 1.772616], [5.842566, 5.066872, 2.74276], [3.880189, 6.796465, 3.373745], [3.895619, 4.287136, 4.56351], [3.905413, 7.319268, 14.222151], [5.857141, 9.052193, 13.626939], [1.923592, 6.381984, 12.686854], [3.904198, 8.151869, 11.735981], [3.903905, 5.519423, 10.922185], [1.939293, 7.260823, 10.034147], [3.902417, 9.008582, 9.118129], [3.902175, 6.37001, 8.312641], [5.856358, 8.151475, 7.384793], [1.945555, 5.472527, 6.347888], [3.899224, 7.1891, 5.818683], [3.911495, 1.123672, 15.431454], [5.838675, 2.659015, 16.683892], [3.914649, 4.39943, 17.245132], [3.915944, 1.656413, 18.215194], [5.851873, 3.531222, 19.167627], [1.964147, 0.88672, 19.955035], [5.839956, 1.544826, 0.862921], [-0.023419, 3.351564, 1.798877], [-0.017445, 0.686005, 2.71194], [5.841712, 2.409469, 3.370121], [5.847374, 8.652329, 4.553641], [5.847839, 2.986757, 14.226324], [-0.001317, 4.690317, 13.634329], [3.905429, 2.016008, 12.647812], [5.860238, 3.793252, 11.722826], [5.864942, 1.142044, 10.916854], [3.903047, 2.894967, 10.010578], [5.857414, 4.643749, 9.103142], [5.858135, 1.995346, 8.303009], [-0.007785, 3.783982, 7.373235], [3.898578, 1.100628, 6.35907], [5.852101, 2.81487, 5.811218], [5.903249, 5.547591, 15.467242], [0.006184, 6.864812, 16.744788], [6.002097, 8.699415, 17.094633], [5.880659, 6.099302, 18.234155], [0.009291, 7.890648, 19.090644], [3.917534, 5.28231, 19.997061], [-0.018773, 5.921799, 0.8744], [1.933763, 7.712374, 1.744675], [1.935487, 5.064153, 2.742634], [-0.012577, 6.79529, 3.368943], [-0.01465, 4.28612, 4.561291], [-0.000913, 7.395663, 14.393411], [1.956411, 9.053083, 13.626941], [5.887386, 6.381678, 12.688152], [-0.003518, 8.143516, 11.795353], [-0.004494, 5.5146, 10.915379], [5.866639, 7.26092, 10.034652], [-0.006301, 9.005441, 9.118892], [-0.007027, 6.36669, 8.302864], [1.943825, 8.15047, 7.385778], [5.852255, 5.472391, 6.347993], [-0.009656, 7.187503, 5.811411]]}}, {"cell": "Σ5(210) tilt boundary with one Ru", "site": "interstitial, 9 neighbours at 2.41–2.67 Å and the next at 3.23", "energy_from_the_grain_eV": -0.132, "k_mesh": [4, 4, 2], "energy_eV": -620626.2474435612, "stress_GPa": [[0.597, -0.0062, 0.0621], [-0.0062, 0.7022, -0.0164], [0.0621, -0.0164, -2.5577]], "total_site_moment_bohr_magnetons": 0.0, "start_made_by": "relaxation in the learned potential PET-OMat", "start_angstrom": {"symbols": ["Pd", "Pd", "Pd", "Pd", "Pd", "Pd", "Pd", "Pd", "Pd", "Pd", "Pd", "Pd", "Pd", "Pd", "Pd", "Pd", "Pd", "Pd", "Pd", "Pd", "Pd", "Pd", "Pd", "Pd", "Pd", "Pd", "Pd", "Pd", "Pd", "Pd", "Pd", "Pd", "Pd", "Pd", "Pd", "Pd", "Pd", "Pd", "Pd", "Pd", "Pd", "Pd", "Pd", "Pd", "Pd", "Pd", "Pd", "Pd", "Pd", "Pd", "Pd", "Pd", "Pd", "Pd", "Pd", "Pd", "Pd", "Pd", "Pd", "Pd", "Pd", "Pd", "Pd", "Pd", "Pd", "Pd", "Pd", "Pd", "Pd", "Pd", "Pd", "Pd", "Pd", "Pd", "Pd", "Pd", "Pd", "Pd", "Pd", "Pd", "Pd", "Pd", "Pd", "Pd", "Pd", "Pd", "Pd", "Pd", "Ru"], "cell": [[7.8162, 0.0, 0.0], [0.0, 8.738777, 0.0], [-1.921483, 1.092347, 19.982565]], "positions": [[0.010443, 1.044528, 15.434503], [1.859011, 2.797599, 16.713488], [0.013285, 4.591752, 17.34549], [0.013793, 1.865226, 18.309573], [1.932685, 3.695709, 19.231818], [5.861141, 1.060237, 20.031613], [1.939083, 1.710131, 0.917328], [3.887242, 3.540111, 1.839766], [3.898251, 0.872501, 2.755067], [1.94026, 2.584277, 3.383046], [1.943569, 8.737682, 4.570927], [1.900013, 2.751108, 14.169251], [3.913296, 4.562591, 13.295315], [0.007128, 1.821114, 12.595921], [1.92589, 3.628675, 11.648611], [1.970933, 0.992761, 10.872404], [0.002722, 2.748017, 9.965028], [1.953636, 4.521601, 9.061029], [1.960889, 1.886723, 8.286163], [3.910599, 3.691398, 7.362992], [-0.001984, 1.037306, 6.374063], [1.952091, 2.75055, 5.822684], [2.02026, 5.418681, 15.442903], [3.92206, 7.169674, 16.681714], [1.963964, 8.901422, 17.308276], [1.936857, 6.293359, 18.297867], [3.924632, 8.058585, 19.171928], [0.016671, 5.450238, 20.075241], [3.89027, 6.099965, 0.906502], [5.848656, 7.894599, 1.806836], [5.849938, 5.250596, 2.820721], [3.889559, 6.969532, 3.360568], [3.895828, 4.353803, 4.592236], [3.915322, 7.127172, 14.195951], [5.878654, 8.84496, 13.57889], [1.930374, 6.235805, 12.582594], [3.913088, 7.991989, 11.699489], [3.911896, 5.392206, 10.797825], [1.956494, 7.137522, 9.961396], [3.911522, 8.882313, 9.083913], [3.910213, 6.268872, 8.238389], [5.861792, 8.06976, 7.349789], [1.954923, 5.410303, 6.357851], [3.906813, 7.13671, 5.790154], [3.918547, 0.962821, 15.431433], [5.98141, 2.800913, 16.712959], [3.923708, 4.622024, 17.615208], [3.922464, 1.890816, 18.244677], [5.916001, 3.695902, 19.232102], [1.98835, 1.060017, 20.032081], [5.846744, 1.727358, 0.882218], [-0.007672, 3.539771, 1.840303], [-0.016303, 0.873447, 2.753219], [5.848031, 2.585819, 3.366026], [5.857943, 8.737724, 4.571886], [5.931573, 2.748387, 14.168707], [0.007344, 4.51826, 13.55759], [3.914475, 1.824004, 12.618668], [5.899863, 3.628763, 11.649848], [5.855036, 0.993421, 10.871114], [3.912653, 2.760103, 9.989637], [5.867603, 4.522354, 9.06117], [5.859522, 1.887727, 8.280714], [-0.001896, 3.694671, 7.357455], [3.907476, 1.038902, 6.369462], [5.861314, 2.750181, 5.809442], [5.815766, 5.418112, 15.442298], [0.014397, 7.19151, 16.667254], [5.878994, 8.902775, 17.30702], [5.909389, 6.29477, 18.298455], [0.015444, 8.062839, 19.183021], [3.925882, 5.464967, 20.119212], [-0.012303, 6.100854, 0.910211], [1.938404, 7.895771, 1.799712], [1.940541, 5.247096, 2.795316], [-0.009507, 6.971781, 3.36958], [-0.00183, 4.356925, 4.592542], [0.005979, 7.125792, 14.203589], [1.951963, 8.845617, 13.581393], [5.897014, 6.234381, 12.582912], [0.005043, 8.004096, 11.69083], [0.004144, 5.382508, 10.839418], [5.866778, 7.137571, 9.962112], [0.002264, 8.884821, 9.085064], [0.001441, 6.265323, 8.259476], [1.955068, 8.071305, 7.349609], [5.858339, 5.409018, 6.351639], [-0.00155, 7.128601, 5.804626], [3.917452, 3.530272, 15.472473]]}, "relaxed_by_dft_angstrom": {"symbols": ["Pd", "Pd", "Pd", "Pd", "Pd", "Pd", "Pd", "Pd", "Pd", "Pd", "Pd", "Pd", "Pd", "Pd", "Pd", "Pd", "Pd", "Pd", "Pd", "Pd", "Pd", "Pd", "Pd", "Pd", "Pd", "Pd", "Pd", "Pd", "Pd", "Pd", "Pd", "Pd", "Pd", "Pd", "Pd", "Pd", "Pd", "Pd", "Pd", "Pd", "Pd", "Pd", "Pd", "Pd", "Pd", "Pd", "Pd", "Pd", "Pd", "Pd", "Pd", "Pd", "Pd", "Pd", "Pd", "Pd", "Pd", "Pd", "Pd", "Pd", "Pd", "Pd", "Pd", "Pd", "Pd", "Pd", "Pd", "Pd", "Pd", "Pd", "Pd", "Pd", "Pd", "Pd", "Pd", "Pd", "Pd", "Pd", "Pd", "Pd", "Pd", "Pd", "Pd", "Pd", "Pd", "Pd", "Pd", "Pd", "Ru"], "cell": [[7.8162, 0.0, 0.0], [0.0, 8.738777, 0.0], [-1.921483, 1.092347, 19.982565]], "positions": [[0.010082, 1.047608, 15.435398], [1.861314, 2.807461, 16.713323], [0.013702, 4.596507, 17.351797], [0.013485, 1.864437, 18.299033], [1.927785, 3.698207, 19.235665], [5.86466, 1.058572, 20.028588], [1.938539, 1.704518, 0.914442], [3.888401, 3.536926, 1.842902], [3.897863, 0.865769, 2.758918], [1.940695, 2.575215, 3.381453], [1.945932, 8.735247, 4.567843], [1.902699, 2.755599, 14.164853], [3.913083, 4.560128, 13.281999], [0.006152, 1.81549, 12.601847], [1.919239, 3.624317, 11.641074], [1.968111, 0.984563, 10.877111], [0.002344, 2.741697, 9.966229], [1.954137, 4.526947, 9.055907], [1.961229, 1.893175, 8.288923], [3.911354, 3.69643, 7.366306], [-0.000497, 1.038491, 6.363739], [1.953766, 2.754464, 5.825671], [2.023157, 5.427618, 15.441709], [3.922402, 7.173925, 16.681128], [1.964805, 8.901314, 17.305927], [1.934815, 6.294422, 18.299734], [3.924278, 8.057292, 19.17057], [0.016552, 5.452956, 20.086327], [3.887284, 6.097262, 0.908401], [5.849894, 7.892169, 1.801265], [5.85015, 5.244087, 2.830284], [3.895313, 6.966796, 3.360159], [3.897825, 4.350671, 4.593464], [3.913651, 7.125833, 14.189334], [5.878972, 8.83983, 13.587625], [1.925919, 6.229981, 12.580303], [3.912529, 7.985237, 11.698138], [3.911246, 5.388359, 10.799092], [1.954056, 7.136249, 9.962558], [3.911162, 8.88825, 9.083515], [3.910443, 6.274021, 8.244387], [5.859035, 8.076234, 7.35237], [1.953782, 5.411862, 6.346244], [3.907692, 7.132662, 5.795559], [3.917199, 0.9749, 15.428339], [5.980351, 2.810252, 16.711676], [3.923635, 4.627003, 17.627029], [3.923084, 1.89102, 18.243597], [5.920901, 3.698358, 19.235717], [1.984227, 1.058618, 20.029071], [5.846813, 1.724694, 0.879275], [-0.007962, 3.536727, 1.843639], [-0.014712, 0.865997, 2.759467], [5.848602, 2.575532, 3.363401], [5.85743, 8.735299, 4.568784], [5.927994, 2.753307, 14.163545], [0.006078, 4.51941, 13.5566], [3.913502, 1.819976, 12.617304], [5.905297, 3.624816, 11.641748], [5.856189, 0.985013, 10.876953], [3.91211, 2.758476, 9.992754], [5.86638, 4.527626, 9.05666], [5.859266, 1.894077, 8.283941], [-0.002151, 3.698258, 7.359857], [3.907146, 1.037907, 6.357902], [5.861935, 2.752253, 5.81259], [5.812735, 5.428926, 15.442035], [0.014815, 7.192261, 16.667078], [5.878724, 8.901959, 17.303277], [5.91182, 6.295944, 18.301006], [0.015809, 8.066499, 19.180779], [3.925714, 5.466428, 20.123361], [-0.009548, 6.097795, 0.911486], [1.938044, 7.889281, 1.802175], [1.94213, 5.243666, 2.815848], [-0.013967, 6.965928, 3.369862], [-0.002218, 4.353904, 4.593215], [0.005492, 7.123846, 14.201818], [1.949709, 8.840475, 13.587815], [5.900014, 6.229509, 12.580778], [0.004073, 8.00097, 11.688322], [0.003647, 5.37597, 10.831941], [5.867915, 7.136121, 9.963007], [0.001775, 8.88981, 9.079988], [0.001253, 6.27287, 8.258668], [1.958313, 8.07651, 7.352954], [5.860547, 5.410152, 6.340335], [-0.000282, 7.134224, 5.810006], [3.918193, 3.548391, 15.474076]]}}, {"cell": "Σ5(210) tilt boundary with one Ru", "site": "in place of one Pd, 0.0 Å from site 6, 12 neighbours at 2.62–2.87 Å and the next at 3.83", "energy_from_the_grain_eV": 0.067, "k_mesh": [4, 4, 2], "energy_eV": -613640.4115219603, "stress_GPa": [[2.6105, -0.0083, 0.057], [-0.0083, 2.4309, -0.0334], [0.057, -0.0334, -0.1578]], "total_site_moment_bohr_magnetons": 0.0, "start_made_by": "relaxation in the learned potential PET-OMat", "start_angstrom": {"symbols": ["Pd", "Pd", "Pd", "Pd", "Pd", "Pd", "Pd", "Pd", "Pd", "Pd", "Pd", "Pd", "Pd", "Ru", "Pd", "Pd", "Pd", "Pd", "Pd", "Pd", "Pd", "Pd", "Pd", "Pd", "Pd", "Pd", "Pd", "Pd", "Pd", "Pd", "Pd", "Pd", "Pd", "Pd", "Pd", "Pd", "Pd", "Pd", "Pd", "Pd", "Pd", "Pd", "Pd", "Pd", "Pd", "Pd", "Pd", "Pd", "Pd", "Pd", "Pd", "Pd", "Pd", "Pd", "Pd", "Pd", "Pd", "Pd", "Pd", "Pd", "Pd", "Pd", "Pd", "Pd", "Pd", "Pd", "Pd", "Pd", "Pd", "Pd", "Pd", "Pd", "Pd", "Pd", "Pd", "Pd", "Pd", "Pd", "Pd", "Pd", "Pd", "Pd", "Pd", "Pd", "Pd", "Pd", "Pd", "Pd"], "cell": [[7.8162, 0.0, 0.0], [0.0, 8.738777, 0.0], [-1.921483, 1.092347, 19.982565]], "positions": [[-3.5e-05, 1.115929, 15.403333], [1.970619, 2.858846, 16.663562], [0.00787, 4.572682, 17.278153], [0.00915, 1.906749, 18.220618], [1.964085, 3.71032, 19.153489], [5.873571, 1.080227, 19.99141], [1.932667, 1.729313, 0.863201], [3.887593, 3.530411, 1.786222], [3.888109, 0.865226, 2.735109], [1.933905, 2.58222, 3.358472], [1.942104, 8.71014, 4.571864], [1.914381, 2.742057, 14.20276], [3.905678, 4.477395, 13.635779], [-0.003634, 1.849593, 12.636303], [1.928165, 3.619468, 11.737152], [1.927597, 1.012958, 10.933668], [-0.004748, 2.732645, 10.041579], [1.946802, 4.49843, 9.12944], [1.949382, 1.862342, 8.304239], [3.900479, 3.657591, 7.389441], [-0.008672, 0.991402, 6.384429], [1.944836, 2.710521, 5.813772], [1.949588, 5.461735, 15.432116], [3.916058, 7.214744, 16.65594], [1.961623, 8.945104, 17.254352], [1.96165, 6.280294, 18.230522], [3.91799, 8.078035, 19.145401], [0.01114, 5.452091, 20.000717], [3.887075, 6.09935, 0.864895], [5.840606, 7.898844, 1.778017], [5.842059, 5.233391, 2.742232], [3.88891, 6.954437, 3.3565], [3.893966, 4.341194, 4.582266], [3.905418, 7.151738, 14.19989], [5.902168, 8.86783, 13.590573], [1.953573, 6.202874, 12.639208], [3.903714, 8.007618, 11.720486], [3.903265, 5.358819, 10.919047], [1.945742, 7.131009, 10.009078], [3.902209, 8.874714, 9.122283], [3.901903, 6.239575, 8.30705], [5.856119, 8.028673, 7.367147], [1.943124, 5.357064, 6.404145], [3.898977, 7.068941, 5.811881], [3.912122, 1.094588, 15.416659], [5.862162, 2.85711, 16.663939], [3.916183, 4.578112, 17.276629], [3.91664, 1.904328, 18.226926], [5.873061, 3.710048, 19.152958], [1.964624, 1.080601, 19.991014], [5.841235, 1.729796, 0.863382], [-0.020606, 3.530296, 1.785578], [-0.019292, 0.864986, 2.736292], [5.841575, 2.581391, 3.358591], [5.845448, 8.709761, 4.571562], [5.894803, 2.74165, 14.202365], [-0.003012, 4.465944, 13.58709], [3.903328, 1.834238, 12.653469], [5.87902, 3.619786, 11.736796], [5.879077, 1.013746, 10.933613], [3.902516, 2.745476, 10.027446], [5.857646, 4.498842, 9.129534], [5.853856, 1.862695, 8.304912], [-0.008093, 3.649256, 7.396528], [3.898239, 0.98938, 6.393648], [5.852377, 2.708594, 5.813976], [5.871174, 5.458709, 15.432335], [0.009141, 7.227457, 16.661544], [5.870179, 8.943231, 17.257847], [5.872465, 6.280327, 18.230344], [0.011157, 8.079729, 19.148912], [3.919006, 5.451785, 19.999091], [-0.021237, 6.099158, 0.863258], [1.933888, 7.898475, 1.779938], [1.93501, 5.234954, 2.743419], [-0.021896, 6.9538, 3.351772], [-0.014834, 4.339988, 4.578609], [-0.004432, 7.103307, 14.210508], [1.908395, 8.867215, 13.592429], [5.855118, 6.203004, 12.638327], [-0.004003, 8.036452, 11.73406], [-0.004694, 5.389253, 10.903186], [5.860541, 7.131678, 10.009139], [-0.006162, 8.867352, 9.103771], [-0.00688, 6.235411, 8.294478], [1.944444, 8.027973, 7.367829], [5.855237, 5.356233, 6.403702], [-0.008981, 7.072178, 5.80434]]}, "relaxed_by_dft_angstrom": {"symbols": ["Pd", "Pd", "Pd", "Pd", "Pd", "Pd", "Pd", "Pd", "Pd", "Pd", "Pd", "Pd", "Pd", "Ru", "Pd", "Pd", "Pd", "Pd", "Pd", "Pd", "Pd", "Pd", "Pd", "Pd", "Pd", "Pd", "Pd", "Pd", "Pd", "Pd", "Pd", "Pd", "Pd", "Pd", "Pd", "Pd", "Pd", "Pd", "Pd", "Pd", "Pd", "Pd", "Pd", "Pd", "Pd", "Pd", "Pd", "Pd", "Pd", "Pd", "Pd", "Pd", "Pd", "Pd", "Pd", "Pd", "Pd", "Pd", "Pd", "Pd", "Pd", "Pd", "Pd", "Pd", "Pd", "Pd", "Pd", "Pd", "Pd", "Pd", "Pd", "Pd", "Pd", "Pd", "Pd", "Pd", "Pd", "Pd", "Pd", "Pd", "Pd", "Pd", "Pd", "Pd", "Pd", "Pd", "Pd", "Pd"], "cell": [[7.8162, 0.0, 0.0], [0.0, 8.738777, 0.0], [-1.921483, 1.092347, 19.982565]], "positions": [[0.000891, 1.106675, 15.407124], [1.971736, 2.863635, 16.659305], [0.007585, 4.576448, 17.273594], [0.008677, 1.911079, 18.222189], [1.963238, 3.70966, 19.150601], [5.873722, 1.079509, 19.994808], [1.932708, 1.729597, 0.864633], [3.887636, 3.530865, 1.787245], [3.889157, 0.864497, 2.740797], [1.933941, 2.578453, 3.358737], [1.942286, 8.705613, 4.567646], [1.902782, 2.727714, 14.197361], [3.905687, 4.464573, 13.648177], [-0.003526, 1.844179, 12.634918], [1.932533, 3.613701, 11.734709], [1.924756, 1.009184, 10.9384], [-0.005398, 2.737037, 10.043897], [1.947461, 4.50861, 9.126998], [1.947199, 1.870817, 8.308604], [3.900504, 3.664419, 7.390502], [-0.008818, 0.995318, 6.371511], [1.945114, 2.714579, 5.819499], [1.957953, 5.467617, 15.43529], [3.916718, 7.223357, 16.656243], [1.961708, 8.949335, 17.256591], [1.962631, 6.282303, 18.231099], [3.918107, 8.079092, 19.147714], [0.010901, 5.450918, 20.000721], [3.887071, 6.09769, 0.864108], [5.841757, 7.898471, 1.778945], [5.842255, 5.232078, 2.750103], [3.888044, 6.951719, 3.35166], [3.894822, 4.338384, 4.582682], [3.904361, 7.142939, 14.194327], [5.89965, 8.851365, 13.599428], [1.954909, 6.194971, 12.633798], [3.903516, 8.002197, 11.712941], [3.90307, 5.350142, 10.919249], [1.946363, 7.135587, 10.007546], [3.902076, 8.886778, 9.119561], [3.901393, 6.249457, 8.305947], [5.851951, 8.036942, 7.365142], [1.941864, 5.360941, 6.395026], [3.899653, 7.069112, 5.810899], [3.910172, 1.093069, 15.420771], [5.860962, 2.86447, 16.660249], [3.915397, 4.58171, 17.273965], [3.916867, 1.906615, 18.228629], [5.872735, 3.709776, 19.151263], [1.963308, 1.079286, 19.994299], [5.840416, 1.729657, 0.863268], [-0.020412, 3.530275, 1.786313], [-0.019323, 0.863401, 2.74305], [5.842244, 2.578199, 3.358459], [5.846192, 8.704907, 4.567214], [5.907428, 2.727236, 14.197641], [-0.002904, 4.462475, 13.594847], [3.904437, 1.825443, 12.65806], [5.874366, 3.613909, 11.734971], [5.881661, 1.009225, 10.938673], [3.902483, 2.743692, 10.027773], [5.856245, 4.50861, 9.127077], [5.855882, 1.870993, 8.308749], [-0.007615, 3.656518, 7.40208], [3.899171, 0.993292, 6.376966], [5.85456, 2.714444, 5.819439], [5.862442, 5.467437, 15.435004], [0.008166, 7.231124, 16.663324], [5.869243, 8.949566, 17.256738], [5.871243, 6.281916, 18.231055], [0.009762, 8.080702, 19.149196], [3.918144, 5.450308, 20.000052], [-0.022017, 6.09702, 0.863576], [1.933517, 7.898231, 1.779624], [1.935701, 5.232058, 2.749734], [-0.020038, 6.949551, 3.350448], [-0.014044, 4.337675, 4.578666], [-0.0029, 7.090648, 14.206284], [1.911353, 8.851148, 13.598794], [5.853615, 6.195533, 12.634063], [-0.004422, 8.033925, 11.732665], [-0.005148, 5.387953, 10.906187], [5.858469, 7.135613, 10.007558], [-0.006425, 8.876217, 9.09762], [-0.006691, 6.246092, 8.296071], [1.948833, 8.036942, 7.365664], [5.856714, 5.361038, 6.395072], [-0.008108, 7.077379, 5.808061]]}}, {"cell": "clean Σ9(221) tilt boundary", "k_mesh": [4, 4, 2], "energy_eV": -670623.1949823946, "stress_GPa": [[1.4037, -0.0, 0.0], [-0.0, 0.1951, 0.0384], [0.0, 0.0384, -0.5038]], "total_site_moment_bohr_magnetons": 0.0, "start_made_by": "relaxation in the learned potential PET-OMat", "start_angstrom": {"symbols": ["Pd", "Pd", "Pd", "Pd", "Pd", "Pd", "Pd", "Pd", "Pd", "Pd", "Pd", "Pd", "Pd", "Pd", "Pd", "Pd", "Pd", "Pd", "Pd", "Pd", "Pd", "Pd", "Pd", "Pd", "Pd", "Pd", "Pd", "Pd", "Pd", "Pd", "Pd", "Pd", "Pd", "Pd", "Pd", "Pd", "Pd", "Pd", "Pd", "Pd", "Pd", "Pd", "Pd", "Pd", "Pd", "Pd", "Pd", "Pd", "Pd", "Pd", "Pd", "Pd", "Pd", "Pd", "Pd", "Pd", "Pd", "Pd", "Pd", "Pd", "Pd", "Pd", "Pd", "Pd", "Pd", "Pd", "Pd", "Pd", "Pd", "Pd", "Pd", "Pd", "Pd", "Pd", "Pd", "Pd", "Pd", "Pd", "Pd", "Pd", "Pd", "Pd", "Pd", "Pd", "Pd", "Pd", "Pd", "Pd", "Pd", "Pd", "Pd", "Pd", "Pd", "Pd", "Pd", "Pd"], "cell": [[8.290332, -0.0, -0.0], [0.0, 8.290332, -0.0], [-0.0, -0.829033, 21.45435]], "positions": [[0.69527, 4.89909, 16.166344], [2.076992, 0.810396, 17.327598], [0.69527, 3.049759, 17.936848], [2.076992, 5.432188, 18.452861], [0.69527, -0.615009, 19.150473], [2.076992, 1.679706, 19.903802], [0.69527, 4.024888, 20.475578], [2.076992, 6.334565, 21.094363], [0.69527, 1.134048, 0.386601], [2.076992, 3.443725, 1.005386], [0.69527, 5.788907, 1.577162], [2.076992, 8.083622, 2.330491], [0.69527, 2.036425, 3.028103], [2.076992, 4.418855, 3.544117], [0.69527, 6.658217, 4.153366], [2.076992, 2.569524, 5.31462], [2.076992, 7.167087, 15.620691], [0.69527, 1.235042, 15.027738], [2.076992, 3.478372, 14.340976], [0.69527, 5.801239, 13.632337], [2.076992, -0.168265, 13.031997], [0.69527, 2.124905, 12.386437], [2.076992, 4.421318, 11.703993], [0.69527, 6.730437, 11.05559], [2.076992, 0.738176, 10.425375], [0.69527, 3.047296, 9.776971], [2.076992, 5.343708, 9.094527], [0.69527, 7.636878, 8.448967], [2.076992, 1.667375, 7.848627], [0.69527, 3.990242, 7.139988], [2.076992, 6.233572, 6.453226], [0.69527, 0.301526, 5.860273], [3.458714, 4.89909, 16.166344], [4.840436, 0.810396, 17.327598], [3.458714, 3.049759, 17.936848], [4.840436, 5.432188, 18.452861], [3.458714, -0.615009, 19.150473], [4.840436, 1.679706, 19.903802], [3.458714, 4.024888, 20.475578], [4.840436, 6.334565, 21.094363], [3.458714, 1.134048, 0.386601], [4.840436, 3.443725, 1.005386], [3.458714, 5.788907, 1.577162], [4.840436, 8.083622, 2.330491], [3.458714, 2.036425, 3.028103], [4.840436, 4.418855, 3.544117], [3.458714, 6.658217, 4.153366], [4.840436, 2.569524, 5.31462], [4.840436, 7.167087, 15.620691], [3.458714, 1.235042, 15.027738], [4.840436, 3.478372, 14.340976], [3.458714, 5.801239, 13.632337], [4.840436, -0.168265, 13.031997], [3.458714, 2.124905, 12.386437], [4.840436, 4.421318, 11.703993], [3.458714, 6.730437, 11.05559], [4.840436, 0.738176, 10.425375], [3.458714, 3.047296, 9.776971], [4.840436, 5.343708, 9.094527], [3.458714, 7.636878, 8.448967], [4.840436, 1.667375, 7.848627], [3.458714, 3.990242, 7.139988], [4.840436, 6.233572, 6.453226], [3.458714, 0.301526, 5.860273], [6.222158, 4.89909, 16.166344], [7.60388, 0.810396, 17.327598], [6.222158, 3.049759, 17.936848], [7.60388, 5.432188, 18.452861], [6.222158, -0.615009, 19.150473], [7.60388, 1.679706, 19.903802], [6.222158, 4.024888, 20.475578], [7.60388, 6.334565, 21.094363], [6.222158, 1.134048, 0.386601], [7.60388, 3.443725, 1.005386], [6.222158, 5.788907, 1.577162], [7.60388, 8.083622, 2.330491], [6.222158, 2.036425, 3.028103], [7.60388, 4.418855, 3.544117], [6.222158, 6.658217, 4.153366], [7.60388, 2.569524, 5.31462], [7.60388, 7.167087, 15.620691], [6.222158, 1.235042, 15.027738], [7.60388, 3.478372, 14.340976], [6.222158, 5.801239, 13.632337], [7.60388, -0.168265, 13.031997], [6.222158, 2.124905, 12.386437], [7.60388, 4.421318, 11.703993], [6.222158, 6.730437, 11.05559], [7.60388, 0.738176, 10.425375], [6.222158, 3.047296, 9.776971], [7.60388, 5.343708, 9.094527], [6.222158, 7.636878, 8.448967], [7.60388, 1.667375, 7.848627], [6.222158, 3.990242, 7.139988], [7.60388, 6.233572, 6.453226], [6.222158, 0.301526, 5.860273]]}, "relaxed_by_dft_angstrom": {"symbols": ["Pd", "Pd", "Pd", "Pd", "Pd", "Pd", "Pd", "Pd", "Pd", "Pd", "Pd", "Pd", "Pd", "Pd", "Pd", "Pd", "Pd", "Pd", "Pd", "Pd", "Pd", "Pd", "Pd", "Pd", "Pd", "Pd", "Pd", "Pd", "Pd", "Pd", "Pd", "Pd", "Pd", "Pd", "Pd", "Pd", "Pd", "Pd", "Pd", "Pd", "Pd", "Pd", "Pd", "Pd", "Pd", "Pd", "Pd", "Pd", "Pd", "Pd", "Pd", "Pd", "Pd", "Pd", "Pd", "Pd", "Pd", "Pd", "Pd", "Pd", "Pd", "Pd", "Pd", "Pd", "Pd", "Pd", "Pd", "Pd", "Pd", "Pd", "Pd", "Pd", "Pd", "Pd", "Pd", "Pd", "Pd", "Pd", "Pd", "Pd", "Pd", "Pd", "Pd", "Pd", "Pd", "Pd", "Pd", "Pd", "Pd", "Pd", "Pd", "Pd", "Pd", "Pd", "Pd", "Pd"], "cell": [[8.290332, 0.0, 0.0], [0.0, 8.290332, 0.0], [0.0, -0.829033, 21.45435]], "positions": [[0.69527, 4.89909, 16.166344], [2.076992, 0.810396, 17.327598], [0.69527, 3.049759, 17.936848], [2.076992, 5.432188, 18.452861], [0.69527, -0.615009, 19.150473], [2.076992, 1.679706, 19.903802], [0.69527, 4.024888, 20.475578], [2.076992, 6.334565, 21.094363], [0.69527, 1.134048, 0.386601], [2.076992, 3.443725, 1.005386], [0.69527, 5.788907, 1.577162], [2.076992, 8.083622, 2.330491], [0.69527, 2.036425, 3.028103], [2.076992, 4.418855, 3.544117], [0.69527, 6.658217, 4.153366], [2.076992, 2.569524, 5.31462], [2.076992, 7.167087, 15.620691], [0.69527, 1.235042, 15.027738], [2.076992, 3.478372, 14.340976], [0.69527, 5.801239, 13.632337], [2.076992, -0.168265, 13.031997], [0.69527, 2.124905, 12.386437], [2.076992, 4.421318, 11.703993], [0.69527, 6.730437, 11.05559], [2.076992, 0.738176, 10.425375], [0.69527, 3.047296, 9.776971], [2.076992, 5.343708, 9.094527], [0.69527, 7.636878, 8.448967], [2.076992, 1.667375, 7.848627], [0.69527, 3.990242, 7.139988], [2.076992, 6.233572, 6.453226], [0.69527, 0.301526, 5.860273], [3.458714, 4.89909, 16.166344], [4.840436, 0.810396, 17.327598], [3.458714, 3.049759, 17.936848], [4.840436, 5.432188, 18.452861], [3.458714, -0.615009, 19.150473], [4.840436, 1.679706, 19.903802], [3.458714, 4.024888, 20.475578], [4.840436, 6.334565, 21.094363], [3.458714, 1.134048, 0.386601], [4.840436, 3.443725, 1.005386], [3.458714, 5.788907, 1.577162], [4.840436, 8.083622, 2.330491], [3.458714, 2.036425, 3.028103], [4.840436, 4.418855, 3.544117], [3.458714, 6.658217, 4.153366], [4.840436, 2.569524, 5.31462], [4.840436, 7.167087, 15.620691], [3.458714, 1.235042, 15.027738], [4.840436, 3.478372, 14.340976], [3.458714, 5.801239, 13.632337], [4.840436, -0.168265, 13.031997], [3.458714, 2.124905, 12.386437], [4.840436, 4.421318, 11.703993], [3.458714, 6.730437, 11.05559], [4.840436, 0.738176, 10.425375], [3.458714, 3.047296, 9.776971], [4.840436, 5.343708, 9.094527], [3.458714, 7.636878, 8.448967], [4.840436, 1.667375, 7.848627], [3.458714, 3.990242, 7.139988], [4.840436, 6.233572, 6.453226], [3.458714, 0.301526, 5.860273], [6.222158, 4.89909, 16.166344], [7.60388, 0.810396, 17.327598], [6.222158, 3.049759, 17.936848], [7.60388, 5.432188, 18.452861], [6.222158, -0.615009, 19.150473], [7.60388, 1.679706, 19.903802], [6.222158, 4.024888, 20.475578], [7.60388, 6.334565, 21.094363], [6.222158, 1.134048, 0.386601], [7.60388, 3.443725, 1.005386], [6.222158, 5.788907, 1.577162], [7.60388, 8.083622, 2.330491], [6.222158, 2.036425, 3.028103], [7.60388, 4.418855, 3.544117], [6.222158, 6.658217, 4.153366], [7.60388, 2.569524, 5.31462], [7.60388, 7.167087, 15.620691], [6.222158, 1.235042, 15.027738], [7.60388, 3.478372, 14.340976], [6.222158, 5.801239, 13.632337], [7.60388, -0.168265, 13.031997], [6.222158, 2.124905, 12.386437], [7.60388, 4.421318, 11.703993], [6.222158, 6.730437, 11.05559], [7.60388, 0.738176, 10.425375], [6.222158, 3.047296, 9.776971], [7.60388, 5.343708, 9.094527], [6.222158, 7.636878, 8.448967], [7.60388, 1.667375, 7.848627], [6.222158, 3.990242, 7.139988], [7.60388, 6.233572, 6.453226], [6.222158, 0.301526, 5.860273]]}}, {"cell": "Σ9(221) tilt boundary with one Ru", "site": "in place of one Pd, 0.1 Å from site 1, with like sites only 2.76 Å apart, 10 neighbours at 2.49–2.76 Å and the next at 3.81", "energy_from_the_grain_eV": -0.116, "k_mesh": [4, 4, 2], "energy_eV": -669527.7247689995, "stress_GPa": [[1.5053, -0.0, 0.0], [-0.0, 0.487, 0.0052], [0.0, 0.0052, -0.0514]], "total_site_moment_bohr_magnetons": 0.0, "start_made_by": "relaxation in the learned potential PET-OMat", "start_angstrom": {"symbols": ["Ru", "Pd", "Pd", "Pd", "Pd", "Pd", "Pd", "Pd", "Pd", "Pd", "Pd", "Pd", "Pd", "Pd", "Pd", "Pd", "Pd", "Pd", "Pd", "Pd", "Pd", "Pd", "Pd", "Pd", "Pd", "Pd", "Pd", "Pd", "Pd", "Pd", "Pd", "Pd", "Pd", "Pd", "Pd", "Pd", "Pd", "Pd", "Pd", "Pd", "Pd", "Pd", "Pd", "Pd", "Pd", "Pd", "Pd", "Pd", "Pd", "Pd", "Pd", "Pd", "Pd", "Pd", "Pd", "Pd", "Pd", "Pd", "Pd", "Pd", "Pd", "Pd", "Pd", "Pd", "Pd", "Pd", "Pd", "Pd", "Pd", "Pd", "Pd", "Pd", "Pd", "Pd", "Pd", "Pd", "Pd", "Pd", "Pd", "Pd", "Pd", "Pd", "Pd", "Pd", "Pd", "Pd", "Pd", "Pd", "Pd", "Pd", "Pd", "Pd", "Pd", "Pd", "Pd", "Pd"], "cell": [[8.290332, 0.0, 0.0], [0.0, 8.290332, 0.0], [0.0, -0.829033, 21.45435]], "positions": [[0.696214, 4.956246, 16.146427], [2.083709, 0.824019, 17.338422], [0.696214, 3.099238, 17.800864], [2.060959, 5.482475, 18.378432], [0.696214, -0.583507, 19.161531], [2.06781, 1.717415, 19.893269], [0.696214, 4.050553, 20.422268], [2.075507, 6.346919, 21.078964], [0.696214, 1.151358, 0.382571], [2.076738, 3.467863, 0.989335], [0.696214, 5.803567, 1.562715], [2.076439, 8.095564, 2.330115], [0.696214, 2.053335, 3.020164], [2.077702, 4.428598, 3.535974], [0.696214, 6.664958, 4.154185], [2.076309, 2.57811, 5.316513], [2.062755, 7.119834, 15.686183], [0.696214, 1.194948, 15.044565], [2.053616, 3.461659, 14.407371], [0.696214, 5.772041, 13.687304], [2.078477, -0.19143, 13.056711], [0.696214, 2.105415, 12.41378], [2.07745, 4.405775, 11.733034], [0.696214, 6.713129, 11.089952], [2.076941, 0.726513, 10.440973], [0.696214, 3.039653, 9.799415], [2.075895, 5.339286, 9.112124], [0.696214, 7.634115, 8.458805], [2.077075, 1.666935, 7.858405], [0.696214, 3.990461, 7.153765], [2.077092, 6.235851, 6.460368], [0.696214, 0.305976, 5.865437], [3.445227, 4.87084, 16.162016], [4.84138, 0.821308, 17.334932], [3.46083, 3.060282, 17.951185], [4.84138, 5.465083, 18.430793], [3.45942, -0.591159, 19.161238], [4.84138, 1.704395, 19.916144], [3.457556, 4.06086, 20.458308], [4.84138, 6.357584, 21.096328], [3.45647, 1.151877, 0.390315], [4.84138, 3.465612, 1.005754], [3.459288, 5.807348, 1.572607], [4.84138, 8.098385, 2.336849], [3.458473, 2.0521, 3.026603], [4.84138, 4.431531, 3.545082], [3.457778, 6.667668, 4.156478], [4.84138, 2.575997, 5.317082], [4.84138, 7.145944, 15.64604], [3.45726, 1.202226, 15.034845], [4.84138, 3.466743, 14.342604], [3.45968, 5.793025, 13.644364], [4.84138, -0.177394, 13.039495], [3.45352, 2.117984, 12.407517], [4.84138, 4.413027, 11.713065], [3.460009, 6.721198, 11.066556], [4.84138, 0.729348, 10.429683], [3.458666, 3.039675, 9.790863], [4.84138, 5.338608, 9.102715], [3.458681, 7.632451, 8.455527], [4.84138, 1.667086, 7.854727], [3.458359, 3.990682, 7.14966], [4.84138, 6.234234, 6.456606], [3.458953, 0.306811, 5.867426], [6.237533, 4.87084, 16.162016], [7.599051, 0.824019, 17.338422], [6.221929, 3.060282, 17.951185], [7.621801, 5.482475, 18.378432], [6.22334, -0.591159, 19.161238], [7.61495, 1.717415, 19.893269], [6.225204, 4.06086, 20.458308], [7.607253, 6.346919, 21.078964], [6.22629, 1.151877, 0.390315], [7.606022, 3.467863, 0.989335], [6.223472, 5.807348, 1.572607], [7.606321, 8.095564, 2.330115], [6.224287, 2.0521, 3.026603], [7.605057, 4.428598, 3.535974], [6.224982, 6.667668, 4.156478], [7.606451, 2.57811, 5.316513], [7.620004, 7.119834, 15.686183], [6.2255, 1.202226, 15.034845], [7.629144, 3.461659, 14.407371], [6.22308, 5.793025, 13.644364], [7.604283, -0.19143, 13.056711], [6.22924, 2.117984, 12.407517], [7.60531, 4.405775, 11.733034], [6.222751, 6.721198, 11.066556], [7.605819, 0.726513, 10.440973], [6.224094, 3.039675, 9.790863], [7.606865, 5.339286, 9.112124], [6.224079, 7.632451, 8.455527], [7.605685, 1.666935, 7.858405], [6.224401, 3.990682, 7.14966], [7.605668, 6.235851, 6.460368], [6.223807, 0.306811, 5.867426]]}, "relaxed_by_dft_angstrom": {"symbols": ["Ru", "Pd", "Pd", "Pd", "Pd", "Pd", "Pd", "Pd", "Pd", "Pd", "Pd", "Pd", "Pd", "Pd", "Pd", "Pd", "Pd", "Pd", "Pd", "Pd", "Pd", "Pd", "Pd", "Pd", "Pd", "Pd", "Pd", "Pd", "Pd", "Pd", "Pd", "Pd", "Pd", "Pd", "Pd", "Pd", "Pd", "Pd", "Pd", "Pd", "Pd", "Pd", "Pd", "Pd", "Pd", "Pd", "Pd", "Pd", "Pd", "Pd", "Pd", "Pd", "Pd", "Pd", "Pd", "Pd", "Pd", "Pd", "Pd", "Pd", "Pd", "Pd", "Pd", "Pd", "Pd", "Pd", "Pd", "Pd", "Pd", "Pd", "Pd", "Pd", "Pd", "Pd", "Pd", "Pd", "Pd", "Pd", "Pd", "Pd", "Pd", "Pd", "Pd", "Pd", "Pd", "Pd", "Pd", "Pd", "Pd", "Pd", "Pd", "Pd", "Pd", "Pd", "Pd", "Pd"], "cell": [[8.290332, 0.0, 0.0], [0.0, 8.290332, 0.0], [0.0, -0.829033, 21.45435]], "positions": [[0.696214, 4.960818, 16.151411], [2.082394, 0.797438, 17.341563], [0.696214, 3.089171, 17.793736], [2.061392, 5.459481, 18.385519], [0.696214, -0.597529, 19.167928], [2.068049, 1.71545, 19.887046], [0.696214, 4.045858, 20.424431], [2.076072, 6.343433, 21.086773], [0.696214, 1.155537, 0.376207], [2.076788, 3.471527, 0.992048], [0.696214, 5.806165, 1.56363], [2.077611, 8.107532, 2.323545], [0.696214, 2.066444, 3.022352], [2.076945, 4.440763, 3.544177], [0.696214, 6.687719, 4.14684], [2.076294, 2.576716, 5.317366], [2.062937, 7.114843, 15.665411], [0.696214, 1.191721, 15.045112], [2.052193, 3.466527, 14.416572], [0.696214, 5.769381, 13.679286], [2.078394, -0.18889, 13.048497], [0.696214, 2.113931, 12.419415], [2.078594, 4.405371, 11.734685], [0.696214, 6.708594, 11.079406], [2.077927, 0.732059, 10.45244], [0.696214, 3.039017, 9.796125], [2.076774, 5.335438, 9.104616], [0.696214, 7.631308, 8.466634], [2.077117, 1.665155, 7.865442], [0.696214, 3.988368, 7.154368], [2.076654, 6.235991, 6.451008], [0.696214, 0.307854, 5.879259], [3.454362, 4.884284, 16.16498], [4.84138, 0.795631, 17.343201], [3.460061, 3.04253, 17.934177], [4.84138, 5.445491, 18.439474], [3.459157, -0.605325, 19.169215], [4.84138, 1.70267, 19.915886], [3.457309, 4.055677, 20.453501], [4.84138, 6.354868, 21.104954], [3.456642, 1.158183, 0.385755], [4.84138, 3.472281, 1.009106], [3.459329, 5.808727, 1.573221], [4.84138, 8.10897, 2.333313], [3.458325, 2.065983, 3.028646], [4.84138, 4.443523, 3.553994], [3.456903, 6.688831, 4.149944], [4.84138, 2.574938, 5.31837], [4.84138, 7.153149, 15.62316], [3.453032, 1.202665, 15.044924], [4.84138, 3.465603, 14.347597], [3.461241, 5.793932, 13.633661], [4.84138, -0.173066, 13.031719], [3.452696, 2.124921, 12.418738], [4.84138, 4.413749, 11.713206], [3.459224, 6.717738, 11.054451], [4.84138, 0.737166, 10.441972], [3.458505, 3.041357, 9.789497], [4.84138, 5.33496, 9.094013], [3.459282, 7.631361, 8.459657], [4.84138, 1.665612, 7.862212], [3.458317, 3.988248, 7.148856], [4.84138, 6.232895, 6.446167], [3.459763, 0.309398, 5.879355], [6.228398, 4.884284, 16.16498], [7.600366, 0.797438, 17.341563], [6.222699, 3.04253, 17.934177], [7.621368, 5.459481, 18.385519], [6.223603, -0.605325, 19.169215], [7.614711, 1.71545, 19.887046], [6.225451, 4.055677, 20.453501], [7.606688, 6.343433, 21.086773], [6.226118, 1.158183, 0.385755], [7.605972, 3.471527, 0.992048], [6.223431, 5.808727, 1.573221], [7.605148, 8.107532, 2.323545], [6.224435, 2.065983, 3.028646], [7.605815, 4.440763, 3.544177], [6.225857, 6.688831, 4.149944], [7.606466, 2.576716, 5.317366], [7.619823, 7.114843, 15.665411], [6.229728, 1.202665, 15.044924], [7.630567, 3.466527, 14.416572], [6.221519, 5.793932, 13.633661], [7.604366, -0.18889, 13.048497], [6.230064, 2.124921, 12.418738], [7.604166, 4.405371, 11.734685], [6.223536, 6.717738, 11.054451], [7.604832, 0.732059, 10.45244], [6.224255, 3.041357, 9.789497], [7.605986, 5.335438, 9.104616], [6.223478, 7.631361, 8.459657], [7.605643, 1.665155, 7.865442], [6.224442, 3.988248, 7.148856], [7.606106, 6.235991, 6.451008], [6.222997, 0.309398, 5.879355]]}}, {"cell": "Σ9(221) tilt boundary with one Ru", "site": "in place of one Pd, 0.0 Å from site 9, with like sites only 2.75 Å apart, 12 neighbours at 2.69–2.80 Å and the next at 3.85", "energy_from_the_grain_eV": 0.038, "k_mesh": [4, 4, 2], "energy_eV": -669527.5752936683, "stress_GPa": [[1.5836, -0.0, 0.0], [-0.0, 0.4462, 0.1008], [0.0, 0.1008, -0.3272]], "total_site_moment_bohr_magnetons": 0.0, "start_made_by": "relaxation in the learned potential PET-OMat", "start_angstrom": {"symbols": ["Pd", "Pd", "Pd", "Pd", "Pd", "Pd", "Pd", "Pd", "Pd", "Pd", "Pd", "Pd", "Pd", "Pd", "Pd", "Pd", "Pd", "Pd", "Pd", "Pd", "Pd", "Pd", "Pd", "Pd", "Pd", "Pd", "Pd", "Pd", "Pd", "Pd", "Pd", "Pd", "Pd", "Pd", "Pd", "Pd", "Pd", "Pd", "Pd", "Pd", "Pd", "Pd", "Pd", "Pd", "Pd", "Pd", "Pd", "Pd", "Pd", "Pd", "Pd", "Pd", "Pd", "Pd", "Pd", "Pd", "Pd", "Pd", "Pd", "Pd", "Pd", "Pd", "Pd", "Pd", "Pd", "Pd", "Pd", "Pd", "Pd", "Pd", "Pd", "Ru", "Pd", "Pd", "Pd", "Pd", "Pd", "Pd", "Pd", "Pd", "Pd", "Pd", "Pd", "Pd", "Pd", "Pd", "Pd", "Pd", "Pd", "Pd", "Pd", "Pd", "Pd", "Pd", "Pd", "Pd"], "cell": [[8.290332, 0.0, 0.0], [0.0, 8.290332, 0.0], [0.0, -0.829033, 21.45435]], "positions": [[0.692179, 4.906663, 16.17629], [2.075062, 0.815849, 17.345525], [0.697243, 3.057611, 17.94488], [2.079537, 5.440494, 18.450196], [0.682554, -0.618101, 19.192488], [2.074884, 1.689396, 19.9139], [0.682835, 4.059102, 20.480306], [2.054189, 6.33598, 21.102998], [0.681999, 1.108273, 0.37757], [2.072964, 3.444193, 1.002217], [0.681709, 5.800551, 1.562143], [2.079924, 8.088529, 2.343053], [0.694835, 2.031694, 3.025438], [2.081027, 4.425981, 3.532907], [0.69356, 6.655589, 4.155124], [2.074423, 2.576651, 5.313083], [2.078985, 7.170216, 15.635214], [0.696845, 1.237832, 15.04022], [2.07672, 3.478818, 14.344448], [0.696374, 5.80469, 13.641498], [2.077084, -0.165707, 13.040293], [0.695938, 2.127299, 12.392983], [2.077834, 4.424862, 11.709081], [0.696344, 6.734621, 11.062901], [2.07763, 0.74253, 10.42965], [0.695951, 3.05131, 9.78088], [2.07805, 5.348756, 9.0995], [0.695989, 7.642568, 8.453352], [2.077621, 1.673012, 7.849337], [0.695965, 3.996467, 7.142414], [2.077396, 6.241817, 6.459597], [0.696344, 0.305266, 5.859333], [3.459658, 4.896049, 16.165601], [4.844254, 0.815849, 17.345525], [3.459658, 3.055327, 17.945967], [4.839779, 5.440494, 18.450196], [3.459658, -0.61747, 19.160527], [4.844432, 1.689396, 19.9139], [3.459658, 4.035451, 20.480256], [4.865127, 6.33598, 21.102998], [3.459658, 1.130656, 0.391522], [4.846352, 3.444193, 1.002217], [3.459658, 5.804759, 1.580054], [4.839392, 8.088529, 2.343053], [3.459658, 2.045292, 3.028777], [4.83829, 4.425981, 3.532907], [3.459658, 6.657972, 4.16364], [4.844893, 2.576651, 5.313083], [4.840331, 7.170216, 15.635214], [3.459658, 1.234345, 15.03251], [4.842596, 3.478818, 14.344448], [3.459658, 5.8052, 13.638533], [4.842232, -0.165707, 13.040293], [3.459658, 2.126871, 12.389612], [4.841482, 4.424862, 11.709081], [3.459658, 6.735328, 11.061572], [4.841686, 0.74253, 10.42965], [3.459658, 3.051695, 9.779499], [4.841266, 5.348756, 9.0995], [3.459658, 7.643519, 8.453098], [4.841695, 1.673012, 7.849337], [3.459658, 3.996214, 7.140328], [4.841921, 6.241817, 6.459597], [3.459658, 0.310518, 5.860561], [6.227137, 4.906663, 16.17629], [7.604824, 0.813264, 17.344732], [6.222073, 3.057611, 17.94488], [7.604824, 5.442726, 18.490235], [6.236762, -0.618101, 19.192488], [7.604824, 1.698714, 19.910339], [6.236481, 4.059102, 20.480306], [7.604824, 6.325652, 21.095194], [6.237317, 1.108273, 0.37757], [7.604824, 3.436939, 1.005117], [6.237607, 5.800551, 1.562143], [7.604824, 8.065988, 2.294818], [6.224481, 2.031694, 3.025438], [7.604824, 4.414894, 3.5375], [6.225756, 6.655589, 4.155124], [7.604824, 2.572742, 5.316372], [7.604824, 7.173877, 15.630474], [6.222471, 1.237832, 15.04022], [7.604824, 3.481103, 14.349727], [6.222942, 5.80469, 13.641498], [7.604824, -0.164235, 13.040495], [6.223378, 2.127299, 12.392983], [7.604824, 4.424439, 11.710819], [6.222972, 6.734621, 11.062901], [7.604824, 0.742346, 10.430669], [6.223365, 3.05131, 9.78088], [7.604824, 5.348887, 9.100376], [6.223327, 7.642568, 8.453352], [7.604824, 1.672197, 7.850577], [6.223352, 3.996467, 7.142414], [7.604824, 6.240615, 6.457915], [6.222972, 0.305266, 5.859333]]}, "relaxed_by_dft_angstrom": {"symbols": ["Pd", "Pd", "Pd", "Pd", "Pd", "Pd", "Pd", "Pd", "Pd", "Pd", "Pd", "Pd", "Pd", "Pd", "Pd", "Pd", "Pd", "Pd", "Pd", "Pd", "Pd", "Pd", "Pd", "Pd", "Pd", "Pd", "Pd", "Pd", "Pd", "Pd", "Pd", "Pd", "Pd", "Pd", "Pd", "Pd", "Pd", "Pd", "Pd", "Pd", "Pd", "Pd", "Pd", "Pd", "Pd", "Pd", "Pd", "Pd", "Pd", "Pd", "Pd", "Pd", "Pd", "Pd", "Pd", "Pd", "Pd", "Pd", "Pd", "Pd", "Pd", "Pd", "Pd", "Pd", "Pd", "Pd", "Pd", "Pd", "Pd", "Pd", "Pd", "Ru", "Pd", "Pd", "Pd", "Pd", "Pd", "Pd", "Pd", "Pd", "Pd", "Pd", "Pd", "Pd", "Pd", "Pd", "Pd", "Pd", "Pd", "Pd", "Pd", "Pd", "Pd", "Pd", "Pd", "Pd"], "cell": [[8.290332, 0.0, 0.0], [0.0, 8.290332, 0.0], [0.0, -0.829033, 21.45435]], "positions": [[0.688965, 4.915664, 16.178546], [2.070956, 0.785813, 17.356864], [0.697876, 3.045145, 17.932032], [2.081895, 5.421646, 18.452668], [0.683913, -0.633025, 19.19894], [2.072215, 1.693404, 19.911579], [0.683383, 4.05495, 20.476997], [2.058829, 6.332093, 21.107577], [0.680812, 1.108542, 0.372318], [2.069643, 3.44189, 1.006521], [0.678567, 5.801785, 1.556285], [2.081818, 8.094334, 2.334791], [0.696256, 2.036916, 3.030215], [2.078958, 4.436871, 3.535526], [0.694052, 6.673946, 4.148047], [2.074419, 2.580887, 5.31498], [2.079587, 7.170604, 15.618922], [0.697758, 1.240462, 15.052201], [2.075961, 3.4829, 14.350807], [0.696505, 5.806134, 13.633527], [2.077466, -0.161187, 13.036183], [0.696134, 2.132817, 12.403058], [2.078062, 4.423442, 11.711429], [0.696273, 6.729959, 11.053167], [2.077909, 0.747126, 10.440734], [0.696121, 3.051577, 9.779808], [2.077682, 5.345643, 9.092647], [0.696231, 7.642243, 8.458277], [2.077395, 1.672826, 7.856078], [0.696065, 3.996437, 7.142471], [2.076274, 6.244294, 6.450205], [0.696134, 0.310385, 5.869281], [3.459658, 4.904236, 16.16466], [4.84836, 0.785813, 17.356864], [3.459658, 3.038366, 17.926693], [4.837421, 5.421646, 18.452668], [3.459658, -0.627803, 19.165976], [4.847101, 1.693404, 19.911579], [3.459658, 4.026962, 20.474745], [4.860487, 6.332093, 21.107577], [3.459658, 1.139067, 0.386682], [4.849673, 3.44189, 1.006521], [3.459658, 5.799429, 1.578296], [4.837498, 8.094334, 2.334791], [3.459658, 2.054293, 3.0348], [4.840358, 4.436871, 3.535526], [3.459658, 6.677347, 4.159095], [4.844897, 2.580887, 5.31498], [4.839729, 7.170604, 15.618922], [3.459658, 1.238573, 15.048273], [4.843355, 3.4829, 14.350807], [3.459658, 5.807468, 13.63012], [4.84185, -0.161187, 13.036183], [3.459658, 2.132099, 12.400416], [4.841254, 4.423442, 11.711429], [3.459658, 6.730238, 11.051357], [4.841407, 0.747126, 10.440734], [3.459658, 3.052001, 9.778189], [4.841634, 5.345643, 9.092647], [3.459658, 7.642854, 8.45751], [4.841921, 1.672826, 7.856078], [3.459658, 3.997934, 7.14026], [4.843042, 6.244294, 6.450205], [3.459658, 0.316765, 5.872095], [6.230351, 4.915664, 16.178546], [7.604824, 0.789027, 17.353048], [6.22144, 3.045145, 17.932032], [7.604824, 5.437347, 18.491958], [6.235403, -0.633025, 19.19894], [7.604824, 1.695205, 19.909796], [6.235933, 4.05495, 20.476997], [7.604824, 6.324793, 21.092217], [6.238504, 1.108542, 0.372318], [7.604824, 3.437375, 1.007493], [6.240749, 5.801785, 1.556285], [7.604824, 8.071257, 2.287228], [6.22306, 2.036916, 3.030215], [7.604824, 4.424865, 3.540706], [6.225264, 6.673946, 4.148047], [7.604824, 2.575798, 5.317827], [7.604824, 7.175684, 15.611708], [6.221558, 1.240462, 15.052201], [7.604824, 3.483766, 14.354594], [6.222811, 5.806134, 13.633527], [7.604824, -0.16121, 13.035338], [6.223182, 2.132817, 12.403058], [7.604824, 4.42327, 11.713634], [6.223043, 6.729959, 11.053167], [7.604824, 0.747272, 10.442503], [6.223195, 3.051577, 9.779808], [7.604824, 5.345128, 9.093416], [6.223085, 7.642243, 8.458277], [7.604824, 1.671333, 7.857823], [6.223251, 3.996437, 7.142471], [7.604824, 6.243717, 6.45124], [6.223182, 0.310385, 5.869281]]}}, {"cell": "Σ9(221) tilt boundary with one Ru", "site": "in place of one Pd, 0.1 Å from site 7, with like sites only 2.76 Å apart, 11 neighbours at 2.66–2.75 Å and the next at 3.86", "energy_from_the_grain_eV": 0.063, "k_mesh": [4, 4, 2], "energy_eV": -669527.5504127432, "stress_GPa": [[1.7027, -0.0, 0.0], [-0.0, 0.4989, 0.0423], [0.0, 0.0423, -0.3584]], "total_site_moment_bohr_magnetons": 0.0, "start_made_by": "relaxation in the learned potential PET-OMat", "start_angstrom": {"symbols": ["Pd", "Pd", "Pd", "Pd", "Pd", "Pd", "Pd", "Pd", "Pd", "Pd", "Pd", "Pd", "Pd", "Pd", "Pd", "Pd", "Pd", "Pd", "Pd", "Pd", "Pd", "Pd", "Pd", "Pd", "Pd", "Pd", "Pd", "Pd", "Pd", "Ru", "Pd", "Pd", "Pd", "Pd", "Pd", "Pd", "Pd", "Pd", "Pd", "Pd", "Pd", "Pd", "Pd", "Pd", "Pd", "Pd", "Pd", "Pd", "Pd", "Pd", "Pd", "Pd", "Pd", "Pd", "Pd", "Pd", "Pd", "Pd", "Pd", "Pd", "Pd", "Pd", "Pd", "Pd", "Pd", "Pd", "Pd", "Pd", "Pd", "Pd", "Pd", "Pd", "Pd", "Pd", "Pd", "Pd", "Pd", "Pd", "Pd", "Pd", "Pd", "Pd", "Pd", "Pd", "Pd", "Pd", "Pd", "Pd", "Pd", "Pd", "Pd", "Pd", "Pd", "Pd", "Pd", "Pd"], "cell": [[8.290332, 0.0, 0.0], [0.0, 8.290332, 0.0], [0.0, -0.829033, 21.45435]], "positions": [[0.696214, 4.893615, 16.163248], [2.077697, 0.823032, 17.32983], [0.696214, 3.059353, 17.946859], [2.077982, 5.44606, 18.45009], [0.696214, -0.602294, 19.151965], [2.078114, 1.688231, 19.913181], [0.696214, 4.035469, 20.477839], [2.078634, 6.349023, 21.094444], [0.696214, 1.144251, 0.395878], [2.078783, 3.449598, 1.015432], [0.696214, 5.800128, 1.569508], [2.079685, 8.096512, 2.334899], [0.696214, 2.039406, 3.052233], [2.079427, 4.432063, 3.537282], [0.696214, 6.66695, 4.137288], [2.044842, 2.644736, 5.361634], [2.077986, 7.167547, 15.629719], [0.696214, 1.231056, 15.025573], [2.076148, 3.47553, 14.334985], [0.696214, 5.804918, 13.63301], [2.07743, -0.167353, 13.031384], [0.696214, 2.127867, 12.364293], [2.079311, 4.426074, 11.706286], [0.696214, 6.734712, 11.050616], [2.079117, 0.72931, 10.416891], [0.696214, 3.057671, 9.759108], [2.067144, 5.340211, 9.083822], [0.696214, 7.631727, 8.423221], [2.065997, 1.673989, 7.847092], [0.696214, 3.961167, 7.237345], [2.050658, 6.146975, 6.433521], [0.696214, 0.2983, 5.847572], [3.458564, 4.892487, 16.165872], [4.84138, 0.824475, 17.332388], [3.459478, 3.059872, 17.950938], [4.84138, 5.44657, 18.451828], [3.459807, -0.601032, 19.154517], [4.84138, 1.690033, 19.916428], [3.459888, 4.037723, 20.482815], [4.84138, 6.351176, 21.098485], [3.460251, 1.146649, 0.400666], [4.84138, 3.453412, 1.019727], [3.460121, 5.805368, 1.579807], [4.84138, 8.101192, 2.345158], [3.457236, 2.045244, 3.066359], [4.84138, 4.434886, 3.545673], [3.459082, 6.66851, 4.161098], [4.84138, 2.60812, 5.337473], [4.84138, 7.166861, 15.636336], [3.45906, 1.234533, 15.031005], [4.84138, 3.476494, 14.341325], [3.460003, 5.805714, 13.638182], [4.84138, -0.168595, 13.042753], [3.460004, 2.119398, 12.388098], [4.84138, 4.419979, 11.714831], [3.457923, 6.725084, 11.05155], [4.84138, 0.721031, 10.427408], [3.461498, 3.035577, 9.793796], [4.84138, 5.335539, 9.108247], [3.45321, 7.628343, 8.426683], [4.84138, 1.654762, 7.85493], [3.442856, 3.978295, 7.181271], [4.84138, 6.221948, 6.454728], [3.448082, 0.319353, 5.852743], [6.224196, 4.892487, 16.165872], [7.605064, 0.823032, 17.32983], [6.223282, 3.059872, 17.950938], [7.604778, 5.44606, 18.45009], [6.222953, -0.601032, 19.154517], [7.604646, 1.688231, 19.913181], [6.222872, 4.037723, 20.482815], [7.604126, 6.349023, 21.094444], [6.222509, 1.146649, 0.400666], [7.603977, 3.449598, 1.015432], [6.222639, 5.805368, 1.579807], [7.603075, 8.096512, 2.334899], [6.225524, 2.045244, 3.066359], [7.603334, 4.432063, 3.537282], [6.223678, 6.66851, 4.161098], [7.637918, 2.644736, 5.361634], [7.604774, 7.167547, 15.629719], [6.2237, 1.234533, 15.031005], [7.606612, 3.47553, 14.334985], [6.222757, 5.805714, 13.638182], [7.60533, -0.167353, 13.031384], [6.222756, 2.119398, 12.388098], [7.603449, 4.426074, 11.706286], [6.224837, 6.725084, 11.05155], [7.603643, 0.72931, 10.416891], [6.221262, 3.035577, 9.793796], [7.615616, 5.340211, 9.083822], [6.22955, 7.628343, 8.426683], [7.616763, 1.673989, 7.847092], [6.239904, 3.978295, 7.181271], [7.632102, 6.146975, 6.433521], [6.234678, 0.319353, 5.852743]]}, "relaxed_by_dft_angstrom": {"symbols": ["Pd", "Pd", "Pd", "Pd", "Pd", "Pd", "Pd", "Pd", "Pd", "Pd", "Pd", "Pd", "Pd", "Pd", "Pd", "Pd", "Pd", "Pd", "Pd", "Pd", "Pd", "Pd", "Pd", "Pd", "Pd", "Pd", "Pd", "Pd", "Pd", "Ru", "Pd", "Pd", "Pd", "Pd", "Pd", "Pd", "Pd", "Pd", "Pd", "Pd", "Pd", "Pd", "Pd", "Pd", "Pd", "Pd", "Pd", "Pd", "Pd", "Pd", "Pd", "Pd", "Pd", "Pd", "Pd", "Pd", "Pd", "Pd", "Pd", "Pd", "Pd", "Pd", "Pd", "Pd", "Pd", "Pd", "Pd", "Pd", "Pd", "Pd", "Pd", "Pd", "Pd", "Pd", "Pd", "Pd", "Pd", "Pd", "Pd", "Pd", "Pd", "Pd", "Pd", "Pd", "Pd", "Pd", "Pd", "Pd", "Pd", "Pd", "Pd", "Pd", "Pd", "Pd", "Pd", "Pd"], "cell": [[8.290332, 0.0, 0.0], [0.0, 8.290332, 0.0], [0.0, -0.829033, 21.45435]], "positions": [[0.696214, 4.893615, 16.163248], [2.077697, 0.823032, 17.32983], [0.696214, 3.059353, 17.946859], [2.077982, 5.44606, 18.45009], [0.696214, -0.602294, 19.151965], [2.078114, 1.688231, 19.913181], [0.696214, 4.035469, 20.477839], [2.078634, 6.349023, 21.094444], [0.696214, 1.144251, 0.395878], [2.078783, 3.449598, 1.015432], [0.696214, 5.800128, 1.569508], [2.079685, 8.096512, 2.334899], [0.696214, 2.039406, 3.052233], [2.079427, 4.432063, 3.537282], [0.696214, 6.66695, 4.137288], [2.044842, 2.644736, 5.361634], [2.077986, 7.167547, 15.629719], [0.696214, 1.231056, 15.025573], [2.076148, 3.47553, 14.334985], [0.696214, 5.804918, 13.63301], [2.07743, -0.167353, 13.031384], [0.696214, 2.127867, 12.364293], [2.079311, 4.426074, 11.706286], [0.696214, 6.734712, 11.050616], [2.079117, 0.72931, 10.416891], [0.696214, 3.057671, 9.759108], [2.067144, 5.340211, 9.083822], [0.696214, 7.631727, 8.423221], [2.065997, 1.673989, 7.847092], [0.696214, 3.961167, 7.237345], [2.050658, 6.146975, 6.433521], [0.696214, 0.2983, 5.847572], [3.458564, 4.892487, 16.165872], [4.84138, 0.824475, 17.332388], [3.459478, 3.059872, 17.950938], [4.84138, 5.44657, 18.451828], [3.459807, -0.601032, 19.154517], [4.84138, 1.690033, 19.916428], [3.459888, 4.037723, 20.482815], [4.84138, 6.351176, 21.098485], [3.460251, 1.146649, 0.400666], [4.84138, 3.453412, 1.019727], [3.460121, 5.805368, 1.579807], [4.84138, 8.101192, 2.345158], [3.457236, 2.045244, 3.066359], [4.84138, 4.434886, 3.545673], [3.459082, 6.66851, 4.161098], [4.84138, 2.60812, 5.337473], [4.84138, 7.166861, 15.636336], [3.45906, 1.234533, 15.031005], [4.84138, 3.476494, 14.341325], [3.460003, 5.805714, 13.638182], [4.84138, -0.168595, 13.042753], [3.460004, 2.119398, 12.388098], [4.84138, 4.419979, 11.714831], [3.457923, 6.725084, 11.05155], [4.84138, 0.721031, 10.427408], [3.461498, 3.035577, 9.793796], [4.84138, 5.335539, 9.108247], [3.45321, 7.628343, 8.426683], [4.84138, 1.654762, 7.85493], [3.442856, 3.978295, 7.181271], [4.84138, 6.221948, 6.454728], [3.448082, 0.319353, 5.852743], [6.224196, 4.892487, 16.165872], [7.605064, 0.823032, 17.32983], [6.223282, 3.059872, 17.950938], [7.604778, 5.44606, 18.45009], [6.222953, -0.601032, 19.154517], [7.604646, 1.688231, 19.913181], [6.222872, 4.037723, 20.482815], [7.604126, 6.349023, 21.094444], [6.222509, 1.146649, 0.400666], [7.603977, 3.449598, 1.015432], [6.222639, 5.805368, 1.579807], [7.603075, 8.096512, 2.334899], [6.225524, 2.045244, 3.066359], [7.603334, 4.432063, 3.537282], [6.223678, 6.66851, 4.161098], [7.637918, 2.644736, 5.361634], [7.604774, 7.167547, 15.629719], [6.2237, 1.234533, 15.031005], [7.606612, 3.47553, 14.334985], [6.222757, 5.805714, 13.638182], [7.60533, -0.167353, 13.031384], [6.222756, 2.119398, 12.388098], [7.603449, 4.426074, 11.706286], [6.224837, 6.725084, 11.05155], [7.603643, 0.72931, 10.416891], [6.221262, 3.035577, 9.793796], [7.615616, 5.340211, 9.083822], [6.22955, 7.628343, 8.426683], [7.616763, 1.673989, 7.847092], [6.239904, 3.978295, 7.181271], [7.632102, 6.146975, 6.433521], [6.234678, 0.319353, 5.852743]]}}, {"cell": "clean Σ5(100) twist boundary", "k_mesh": [4, 4, 2], "energy_eV": -698565.9906423743, "stress_GPa": [[2.1605, 0.0, -0.0], [0.0, 2.1605, -0.0], [-0.0, -0.0, -0.3227]], "total_site_moment_bohr_magnetons": 0.0, "start_made_by": "relaxation in the learned potential PET-OMat", "start_angstrom": {"symbols": ["Pd", "Pd", "Pd", "Pd", "Pd", "Pd", "Pd", "Pd", "Pd", "Pd", "Pd", "Pd", "Pd", "Pd", "Pd", "Pd", "Pd", "Pd", "Pd", "Pd", "Pd", "Pd", "Pd", "Pd", "Pd", "Pd", "Pd", "Pd", "Pd", "Pd", "Pd", "Pd", "Pd", "Pd", "Pd", "Pd", "Pd", "Pd", "Pd", "Pd", "Pd", "Pd", "Pd", "Pd", "Pd", "Pd", "Pd", "Pd", "Pd", "Pd", "Pd", "Pd", "Pd", "Pd", "Pd", "Pd", "Pd", "Pd", "Pd", "Pd", "Pd", "Pd", "Pd", "Pd", "Pd", "Pd", "Pd", "Pd", "Pd", "Pd", "Pd", "Pd", "Pd", "Pd", "Pd", "Pd", "Pd", "Pd", "Pd", "Pd", "Pd", "Pd", "Pd", "Pd", "Pd", "Pd", "Pd", "Pd", "Pd", "Pd", "Pd", "Pd", "Pd", "Pd", "Pd", "Pd", "Pd", "Pd", "Pd", "Pd"], "cell": [[8.290332, -2.763444, 0.0], [2.763444, 8.290332, 0.0], [0.0, 0.0, 20.149965]], "positions": [[8.56476, 2.975949, 16.29639], [3.108449, 2.921573, 16.29639], [2.983496, 5.668816, 16.29639], [0.290629, 0.087552, 16.29639], [8.57286, 0.150028, 16.052648], [9.954582, 4.295194, 18.255777], [4.441888, 4.322598, 18.193083], [7.218542, 1.517556, 18.193083], [1.636847, 1.545944, 18.193083], [1.650056, 4.267791, 18.193083], [0.291042, 0.158407, 0.010565], [8.57286, 0.150028, 0.010565], [8.564347, 2.905094, 0.010565], [3.037594, 2.921986, 0.010565], [3.054351, 5.668403, 0.010565], [1.636847, 1.545944, 1.978013], [1.650056, 4.267791, 1.978013], [9.954582, 4.295194, 1.915319], [4.441888, 4.322598, 1.978013], [7.218542, 1.517556, 1.978013], [3.108449, 2.921573, 3.874706], [2.983496, 5.668816, 3.874706], [5.817517, 2.850996, 3.874706], [8.57286, 0.150028, 4.118448], [8.56476, 2.975949, 3.874706], [8.25255, 2.039318, 13.949689], [2.171818, 3.233783, 13.949689], [9.954582, 4.295194, 14.193431], [6.683571, -0.170282, 13.949689], [0.602839, 1.024183, 13.949689], [1.945682, 5.154667, 12.052995], [4.146263, 3.435722, 12.052995], [6.331666, 1.813182, 12.052995], [8.57286, 0.150028, 11.990302], [8.050611, 4.013763, 12.052995], [6.626639, -0.1281, 10.085548], [0.560657, 0.967251, 10.085548], [8.294732, 2.09625, 10.085548], [2.22875, 3.191601, 10.085548], [9.954582, 4.295194, 10.085548], [8.57286, 0.150028, 8.180794], [2.523723, 1.250319, 8.118101], [1.945682, 5.154667, 8.118101], [4.146263, 3.435722, 8.118101], [6.331666, 1.813182, 8.118101], [2.171818, 3.233783, 6.221407], [9.954582, 4.295194, 5.977665], [6.683571, -0.170282, 6.221407], [0.602839, 1.024183, 6.221407], [8.25255, 2.039318, 6.221407], [3.037872, 0.212505, 16.29639], [8.635337, 5.685017, 16.29639], [5.74694, 0.141928, 16.29639], [5.817517, 2.850996, 16.29639], [5.809416, 5.676916, 16.052648], [4.427694, 1.53175, 18.255777], [7.205332, -1.20429, 18.193083], [4.455098, 7.044445, 18.193083], [7.163735, 4.309388, 18.193083], [4.4135, -1.259097, 18.193083], [5.81793, 2.921851, 0.010565], [5.809416, 5.676916, 0.010565], [3.037459, 0.14165, 0.010565], [8.564482, 5.68543, 0.010565], [5.817795, 0.141515, 0.010565], [7.163735, 4.309388, 1.978013], [4.4135, -1.259097, 1.978013], [4.427694, 1.53175, 1.915319], [7.205332, -1.20429, 1.978013], [4.455098, 7.044445, 1.978013], [8.635337, 5.685017, 3.874706], [5.74694, 0.141928, 3.874706], [0.290629, 0.087552, 3.874706], [5.809416, 5.676916, 4.118448], [3.037872, 0.212505, 3.874706], [2.725662, -0.724126, 13.949689], [7.698706, 5.997227, 13.949689], [4.427694, 1.53175, 14.193431], [3.920127, 5.356606, 13.949689], [6.129727, 3.787627, 13.949689], [4.709126, -0.372221, 12.052995], [6.909707, -2.091166, 12.052995], [3.568222, 7.34007, 12.052995], [5.809416, 5.676916, 11.990302], [2.523723, 1.250319, 12.052995], [3.863195, 5.398788, 10.085548], [6.087545, 3.730695, 10.085548], [2.767844, -0.667194, 10.085548], [7.755638, 5.955045, 10.085548], [4.427694, 1.53175, 10.085548], [5.809416, 5.676916, 8.180794], [8.050611, 4.013763, 8.118101], [4.709126, -0.372221, 8.118101], [6.909707, -2.091166, 8.118101], [3.568222, 7.34007, 8.118101], [7.698706, 5.997227, 6.221407], [4.427694, 1.53175, 5.977665], [3.920127, 5.356606, 6.221407], [6.129727, 3.787627, 6.221407], [2.725662, -0.724126, 6.221407]]}, "relaxed_by_dft_angstrom": {"symbols": ["Pd", "Pd", "Pd", "Pd", "Pd", "Pd", "Pd", "Pd", "Pd", "Pd", "Pd", "Pd", "Pd", "Pd", "Pd", "Pd", "Pd", "Pd", "Pd", "Pd", "Pd", "Pd", "Pd", "Pd", "Pd", "Pd", "Pd", "Pd", "Pd", "Pd", "Pd", "Pd", "Pd", "Pd", "Pd", "Pd", "Pd", "Pd", "Pd", "Pd", "Pd", "Pd", "Pd", "Pd", "Pd", "Pd", "Pd", "Pd", "Pd", "Pd", "Pd", "Pd", "Pd", "Pd", "Pd", "Pd", "Pd", "Pd", "Pd", "Pd", "Pd", "Pd", "Pd", "Pd", "Pd", "Pd", "Pd", "Pd", "Pd", "Pd", "Pd", "Pd", "Pd", "Pd", "Pd", "Pd", "Pd", "Pd", "Pd", "Pd", "Pd", "Pd", "Pd", "Pd", "Pd", "Pd", "Pd", "Pd", "Pd", "Pd", "Pd", "Pd", "Pd", "Pd", "Pd", "Pd", "Pd", "Pd", "Pd", "Pd"], "cell": [[8.290332, -2.763444, 0.0], [2.763444, 8.290332, 0.0], [0.0, 0.0, 20.149965]], "positions": [[8.561936, 2.984952, 16.293233], [3.117452, 2.924397, 16.293233], [2.974493, 5.665992, 16.293233], [0.293453, 0.078549, 16.293233], [8.57286, 0.150028, 16.050389], [9.954582, 4.295194, 18.257148], [4.439693, 4.324836, 18.194437], [7.22078, 1.519752, 18.194437], [1.634609, 1.543749, 18.194437], [1.652252, 4.265553, 18.194437], [0.287101, 0.160391, 0.010565], [8.57286, 0.150028, 0.010565], [8.568288, 2.90311, 0.010565], [3.03561, 2.918045, 0.010565], [3.056334, 5.672344, 0.010565], [1.634609, 1.543749, 1.976659], [1.652252, 4.265553, 1.976659], [9.954582, 4.295194, 1.913948], [4.439693, 4.324836, 1.976659], [7.22078, 1.519752, 1.976659], [3.117452, 2.924397, 3.877863], [2.974493, 5.665992, 3.877863], [5.820341, 2.841993, 3.877863], [8.57286, 0.150028, 4.120707], [8.561936, 2.984952, 3.877863], [8.244889, 2.03381, 13.952845], [2.16631, 3.241444, 13.952845], [9.954582, 4.295194, 14.19569], [6.689079, -0.177943, 13.952845], [0.6105, 1.029691, 13.952845], [1.948781, 5.15514, 12.051642], [4.143164, 3.435249, 12.051642], [6.331193, 1.816281, 12.051642], [8.57286, 0.150028, 11.988931], [8.051084, 4.010664, 12.051642], [6.627417, -0.123757, 10.085548], [0.556313, 0.968029, 10.085548], [8.299075, 2.095472, 10.085548], [2.227972, 3.187257, 10.085548], [9.954582, 4.295194, 10.085548], [8.57286, 0.150028, 8.182165], [2.524196, 1.24722, 8.119454], [1.948781, 5.15514, 8.119454], [4.143164, 3.435249, 8.119454], [6.331193, 1.816281, 8.119454], [2.16631, 3.241444, 6.21825], [9.954582, 4.295194, 5.975406], [6.689079, -0.177943, 6.21825], [0.6105, 1.029691, 6.21825], [8.244889, 2.03381, 6.21825], [3.035048, 0.221508, 16.293233], [8.64434, 5.687841, 16.293233], [5.737937, 0.139104, 16.293233], [5.820341, 2.841993, 16.293233], [5.809416, 5.676916, 16.050389], [4.427694, 1.53175, 18.257148], [7.203137, -1.202052, 18.194437], [4.457336, 7.04664, 18.194437], [7.161497, 4.307193, 18.194437], [4.415696, -1.261335, 18.194437], [5.813989, 2.923835, 0.010565], [5.809416, 5.676916, 0.010565], [3.0414, 0.139666, 0.010565], [8.562498, 5.681489, 0.010565], [5.819778, 0.145456, 0.010565], [7.161497, 4.307193, 1.976659], [4.415696, -1.261335, 1.976659], [4.427694, 1.53175, 1.913948], [7.203137, -1.202052, 1.976659], [4.457336, 7.04664, 1.976659], [8.64434, 5.687841, 3.877863], [5.737937, 0.139104, 3.877863], [0.293453, 0.078549, 3.877863], [5.809416, 5.676916, 4.120707], [3.035048, 0.221508, 3.877863], [2.718001, -0.729634, 13.952845], [7.693198, 6.004888, 13.952845], [4.427694, 1.53175, 14.19569], [3.925635, 5.348945, 13.952845], [6.137388, 3.793135, 13.952845], [4.712225, -0.371748, 12.051642], [6.906608, -2.091639, 12.051642], [3.567749, 7.343169, 12.051642], [5.809416, 5.676916, 11.988931], [2.524196, 1.24722, 12.051642], [3.863973, 5.403131, 10.085548], [6.083201, 3.731473, 10.085548], [2.772187, -0.667972, 10.085548], [7.75486, 5.950701, 10.085548], [4.427694, 1.53175, 10.085548], [5.809416, 5.676916, 8.182165], [8.051084, 4.010664, 8.119454], [4.712225, -0.371748, 8.119454], [6.906608, -2.091639, 8.119454], [3.567749, 7.343169, 8.119454], [7.693198, 6.004888, 6.21825], [4.427694, 1.53175, 5.975406], [3.925635, 5.348945, 6.21825], [6.137388, 3.793135, 6.21825], [2.718001, -0.729634, 6.21825]]}}, {"cell": "Σ5(100) twist boundary with one Ru", "site": "in place of one Pd, 0.2 Å from site 1, with like sites only 2.55 Å apart, 10 neighbours at 2.48–3.07 Å and the next at 3.65", "energy_from_the_grain_eV": -0.019, "k_mesh": [4, 4, 2], "energy_eV": -697470.4268680657, "stress_GPa": [[2.359, -0.0323, 0.3462], [-0.0323, 2.2954, -0.0574], [0.3462, -0.0574, -0.1269]], "total_site_moment_bohr_magnetons": 0.0, "start_made_by": "relaxation in the learned potential PET-OMat", "start_angstrom": {"symbols": ["Pd", "Pd", "Pd", "Pd", "Pd", "Pd", "Pd", "Pd", "Pd", "Pd", "Pd", "Pd", "Pd", "Pd", "Pd", "Pd", "Pd", "Pd", "Pd", "Pd", "Pd", "Pd", "Pd", "Pd", "Pd", "Pd", "Pd", "Pd", "Pd", "Pd", "Pd", "Pd", "Pd", "Pd", "Pd", "Pd", "Pd", "Pd", "Pd", "Pd", "Pd", "Pd", "Pd", "Pd", "Pd", "Pd", "Pd", "Pd", "Pd", "Pd", "Pd", "Ru", "Pd", "Pd", "Pd", "Pd", "Pd", "Pd", "Pd", "Pd", "Pd", "Pd", "Pd", "Pd", "Pd", "Pd", "Pd", "Pd", "Pd", "Pd", "Pd", "Pd", "Pd", "Pd", "Pd", "Pd", "Pd", "Pd", "Pd", "Pd", "Pd", "Pd", "Pd", "Pd", "Pd", "Pd", "Pd", "Pd", "Pd", "Pd", "Pd", "Pd", "Pd", "Pd", "Pd", "Pd", "Pd", "Pd", "Pd", "Pd"], "cell": [[8.290332, -2.763444, 0.0], [2.763444, 8.290332, 0.0], [0.0, 0.0, 20.149965]], "positions": [[8.461855, 3.095757, 16.239246], [3.048964, 2.93808, 16.308708], [2.915496, 5.670508, 16.275914], [0.086453, 0.112014, 16.287781], [8.535758, 0.181131, 16.051077], [9.864072, 4.304528, 18.251269], [4.365309, 4.33994, 18.187865], [7.148668, 1.522317, 18.155857], [1.545814, 1.555003, 18.184904], [1.567416, 4.292569, 18.174066], [0.214452, 0.170201, 0.011525], [8.49323, 0.158573, -0.007459], [8.496742, 2.901684, 0.012441], [2.964831, 2.927319, 0.000163], [2.979768, 5.686533, -0.002314], [1.56801, 1.556729, 1.971185], [1.592318, 4.278908, 1.977924], [9.895111, 4.297165, 1.917275], [4.374501, 4.329418, 1.974419], [7.157723, 1.525373, 1.982453], [3.063213, 2.928124, 3.869563], [2.926435, 5.667333, 3.896118], [5.755899, 2.851786, 3.87655], [8.54126, 0.161977, 4.121719], [8.498616, 2.99851, 3.889273], [8.345904, 2.017981, 13.935993], [2.249487, 3.243576, 13.933987], [10.010649, 4.290267, 14.192655], [6.786767, -0.162629, 13.951629], [0.730942, 1.024355, 13.987864], [2.029408, 5.155678, 12.047373], [4.232321, 3.440657, 12.063164], [6.40569, 1.818889, 12.063998], [8.653457, 0.134962, 11.986374], [8.127851, 4.020485, 12.071457], [6.700585, -0.132034, 10.098428], [0.633777, 0.956158, 10.092568], [8.367826, 2.092468, 10.094011], [2.305081, 3.182945, 10.090344], [10.027718, 4.295684, 10.096137], [8.632279, 0.140834, 8.190931], [2.590805, 1.242175, 8.132541], [2.01514, 5.154734, 8.133616], [4.213199, 3.436535, 8.123792], [6.394235, 1.815634, 8.124753], [2.219802, 3.242408, 6.237076], [9.985374, 4.299784, 5.983181], [6.737763, -0.175319, 6.214092], [0.679793, 1.026846, 6.209129], [8.311762, 2.028284, 6.235046], [2.906017, 0.261111, 16.268587], [8.50894, 5.694653, 16.465726], [5.64941, 0.048285, 16.240626], [5.728333, 2.827877, 16.292814], [5.830583, 5.692995, 16.065419], [4.358473, 1.527048, 18.23823], [7.097143, -1.195871, 18.187935], [4.362029, 7.068102, 18.167598], [7.08954, 4.318115, 18.199922], [4.32278, -1.24479, 18.194974], [5.748603, 2.930676, -0.00642], [5.723445, 5.688564, 0.014719], [2.966337, 0.147141, -0.002575], [8.486379, 5.69161, 0.024926], [5.745668, 0.162978, 0.013152], [7.095882, 4.309394, 1.97208], [4.34333, -1.247006, 1.979996], [4.360789, 1.534851, 1.915808], [7.13625, -1.18813, 1.975549], [4.389114, 7.05472, 1.982099], [8.586513, 5.689729, 3.862285], [5.683034, 0.138655, 3.895213], [0.225013, 0.094947, 3.875596], [5.775929, 5.684592, 4.119107], [2.964843, 0.237248, 3.890049], [2.831774, -0.757537, 13.944707], [7.842202, 6.003546, 14.08803], [4.475533, 1.526329, 14.193475], [3.998181, 5.34992, 13.973914], [6.241064, 3.795994, 13.990377], [4.809456, -0.398584, 12.077594], [6.996682, -2.100776, 12.076797], [3.6533, 7.337429, 12.070124], [5.908792, 5.665877, 12.023421], [2.611784, 1.235878, 12.052471], [3.941889, 5.403835, 10.096265], [6.157411, 3.733469, 10.098276], [2.85504, -0.680226, 10.101591], [7.832833, 5.945189, 10.09462], [4.506839, 1.528358, 10.096702], [5.871591, 5.670897, 8.188132], [8.112545, 4.008688, 8.129328], [4.783283, -0.375003, 8.131939], [6.976707, -2.094336, 8.121126], [3.633463, 7.34087, 8.12406], [7.748009, 6.006009, 6.231013], [4.45912, 1.535242, 5.986417], [3.972476, 5.352637, 6.216443], [6.203533, 3.791362, 6.207705], [2.787071, -0.735699, 6.233565]]}, "relaxed_by_dft_angstrom": {"symbols": ["Pd", "Pd", "Pd", "Pd", "Pd", "Pd", "Pd", "Pd", "Pd", "Pd", "Pd", "Pd", "Pd", "Pd", "Pd", "Pd", "Pd", "Pd", "Pd", "Pd", "Pd", "Pd", "Pd", "Pd", "Pd", "Pd", "Pd", "Pd", "Pd", "Pd", "Pd", "Pd", "Pd", "Pd", "Pd", "Pd", "Pd", "Pd", "Pd", "Pd", "Pd", "Pd", "Pd", "Pd", "Pd", "Pd", "Pd", "Pd", "Pd", "Pd", "Pd", "Ru", "Pd", "Pd", "Pd", "Pd", "Pd", "Pd", "Pd", "Pd", "Pd", "Pd", "Pd", "Pd", "Pd", "Pd", "Pd", "Pd", "Pd", "Pd", "Pd", "Pd", "Pd", "Pd", "Pd", "Pd", "Pd", "Pd", "Pd", "Pd", "Pd", "Pd", "Pd", "Pd", "Pd", "Pd", "Pd", "Pd", "Pd", "Pd", "Pd", "Pd", "Pd", "Pd", "Pd", "Pd", "Pd", "Pd", "Pd", "Pd"], "cell": [[8.290332, -2.763444, 0.0], [2.763444, 8.290332, 0.0], [0.0, 0.0, 20.149965]], "positions": [[8.472126, 3.084441, 16.246293], [3.050508, 2.937954, 16.308287], [2.92514, 5.669373, 16.279446], [0.073172, 0.11988, 16.286784], [8.550632, 0.190015, 16.04844], [9.865079, 4.306379, 18.249464], [4.36537, 4.340975, 18.188196], [7.152189, 1.523554, 18.159117], [1.547636, 1.555083, 18.187681], [1.572252, 4.289814, 18.179184], [0.216508, 0.16811, 0.011322], [8.492229, 0.153677, -0.005], [8.497054, 2.901539, 0.01254], [2.966706, 2.927698, -0.000292], [2.977619, 5.686624, -0.000168], [1.571164, 1.551254, 1.969926], [1.589824, 4.275776, 1.978506], [9.895668, 4.296405, 1.918903], [4.374717, 4.332151, 1.973419], [7.1573, 1.526855, 1.984523], [3.064314, 2.924463, 3.867183], [2.92626, 5.6639, 3.897855], [5.754096, 2.859173, 3.876209], [8.548889, 0.157784, 4.120956], [8.497447, 2.996686, 3.889361], [8.338793, 2.03084, 13.933741], [2.241883, 3.248404, 13.934314], [10.008381, 4.285723, 14.192353], [6.781106, -0.1605, 13.957475], [0.734525, 1.01964, 13.990581], [2.023885, 5.158016, 12.043813], [4.226489, 3.442807, 12.061883], [6.397483, 1.817007, 12.065434], [8.649991, 0.136708, 11.991469], [8.123446, 4.019949, 12.065117], [6.700494, -0.134242, 10.098789], [0.63501, 0.955473, 10.094552], [8.361843, 2.089809, 10.092593], [2.301764, 3.184402, 10.091402], [10.026672, 4.29491, 10.0937], [8.633684, 0.138969, 8.189712], [2.590831, 1.24219, 8.134408], [2.012321, 5.154656, 8.132016], [4.212535, 3.437977, 8.123733], [6.39305, 1.813283, 8.123774], [2.220724, 3.240982, 6.236218], [9.98094, 4.299016, 5.983036], [6.737565, -0.176865, 6.213405], [0.681631, 1.024387, 6.210164], [8.313627, 2.026485, 6.234737], [2.893541, 0.264081, 16.265244], [8.499783, 5.694225, 16.464052], [5.652153, 0.064185, 16.247721], [5.732392, 2.829497, 16.292639], [5.83536, 5.688908, 16.066708], [4.357225, 1.532484, 18.236996], [7.09582, -1.194986, 18.181966], [4.360927, 7.068963, 18.162633], [7.094789, 4.319022, 18.199153], [4.324901, -1.241625, 18.191285], [5.752512, 2.935503, -0.009383], [5.722273, 5.691407, 0.010685], [2.969178, 0.145499, -0.003999], [8.487314, 5.6953, 0.027306], [5.746762, 0.165628, 0.011336], [7.095918, 4.311761, 1.971093], [4.343969, -1.244644, 1.98033], [4.365218, 1.537606, 1.913707], [7.138249, -1.187886, 1.977137], [4.38968, 7.052969, 1.986344], [8.586452, 5.687795, 3.862402], [5.685984, 0.141617, 3.895885], [0.225201, 0.094789, 3.877741], [5.781215, 5.68455, 4.122448], [2.968845, 0.236042, 3.890715], [2.844373, -0.766978, 13.944843], [7.851833, 5.991637, 14.090237], [4.463258, 1.528018, 14.194677], [3.991306, 5.351955, 13.971167], [6.229185, 3.797113, 13.98566], [4.810875, -0.404299, 12.078078], [7.000195, -2.102667, 12.079684], [3.654886, 7.336439, 12.069972], [5.91004, 5.66433, 12.019223], [2.611927, 1.234316, 12.054815], [3.939571, 5.404305, 10.094581], [6.155255, 3.733711, 10.09612], [2.855299, -0.682208, 10.101297], [7.834361, 5.945888, 10.093951], [4.504937, 1.52812, 10.096401], [5.872284, 5.671971, 8.186214], [8.111204, 4.008506, 8.128837], [4.783123, -0.37516, 8.131791], [6.978191, -2.094395, 8.120159], [3.633251, 7.33983, 8.123035], [7.748256, 6.004592, 6.231351], [4.456677, 1.535417, 5.986577], [3.971179, 5.353274, 6.216952], [6.203814, 3.788612, 6.210009], [2.790971, -0.734906, 6.23484]]}}, {"cell": "Σ5(100) twist boundary with one Ru", "site": "in place of one Pd, 0.0 Å from site 3, with like sites only 2.72 Å apart, 12 neighbours at 2.67–2.86 Å and the next at 3.89", "energy_from_the_grain_eV": 0.051, "k_mesh": [4, 4, 2], "energy_eV": -697470.3566912152, "stress_GPa": [[2.3606, -0.0072, 0.0138], [-0.0072, 2.3261, 0.005], [0.0138, 0.005, -0.0888]], "total_site_moment_bohr_magnetons": 0.0, "start_made_by": "relaxation in the learned potential PET-OMat", "start_angstrom": {"symbols": ["Pd", "Pd", "Pd", "Pd", "Pd", "Pd", "Pd", "Pd", "Pd", "Pd", "Pd", "Pd", "Pd", "Pd", "Pd", "Pd", "Pd", "Pd", "Pd", "Pd", "Pd", "Pd", "Pd", "Pd", "Pd", "Pd", "Pd", "Pd", "Pd", "Pd", "Pd", "Pd", "Pd", "Pd", "Pd", "Pd", "Pd", "Pd", "Pd", "Pd", "Pd", "Pd", "Pd", "Pd", "Pd", "Pd", "Pd", "Pd", "Pd", "Pd", "Pd", "Pd", "Pd", "Pd", "Pd", "Pd", "Pd", "Pd", "Pd", "Pd", "Pd", "Pd", "Pd", "Pd", "Pd", "Pd", "Pd", "Pd", "Pd", "Pd", "Pd", "Pd", "Pd", "Pd", "Pd", "Pd", "Pd", "Pd", "Pd", "Pd", "Ru", "Pd", "Pd", "Pd", "Pd", "Pd", "Pd", "Pd", "Pd", "Pd", "Pd", "Pd", "Pd", "Pd", "Pd", "Pd", "Pd", "Pd", "Pd", "Pd"], "cell": [[8.290332, -2.763444, 0.0], [2.763444, 8.290332, 0.0], [0.0, 0.0, 20.149965]], "positions": [[8.564216, 2.986315, 16.29178], [3.124421, 2.918744, 16.291037], [2.976163, 5.664059, 16.293149], [0.29299, 0.077567, 16.289949], [8.573093, 0.14881, 16.042939], [9.955559, 4.298438, 18.255428], [4.444285, 4.324412, 18.192743], [7.224991, 1.52236, 18.196056], [1.636754, 1.544367, 18.193528], [1.655757, 4.266624, 18.195779], [0.289252, 0.161738, 0.011878], [8.57618, 0.151535, 0.014091], [8.572333, 2.905943, 0.013101], [3.039093, 2.919089, 0.01304], [3.059713, 5.674067, 0.012292], [1.637241, 1.544125, 1.981437], [1.655637, 4.266988, 1.980817], [9.957818, 4.297267, 1.919702], [4.443037, 4.326084, 1.981744], [7.223522, 1.521584, 1.981323], [3.119526, 2.925504, 3.883424], [2.976702, 5.666959, 3.884465], [5.823925, 2.844239, 3.886452], [8.575416, 0.152014, 4.12782], [8.564875, 2.985102, 3.885202], [8.236515, 2.026409, 13.955238], [2.177353, 3.249089, 13.953927], [9.946347, 4.302872, 14.193747], [6.65804, -0.179144, 13.931427], [0.608704, 1.039978, 13.951727], [1.946714, 5.163079, 12.059816], [4.146101, 3.462454, 12.054784], [6.297688, 1.789473, 12.063038], [8.588159, 0.149706, 11.996841], [8.042035, 3.998032, 12.055036], [6.605087, -0.122899, 10.122528], [0.559698, 0.975351, 10.100115], [8.2921, 2.09251, 10.099738], [2.235105, 3.19403, 10.095796], [9.94618, 4.302102, 10.096681], [8.566295, 0.151834, 8.202568], [2.526428, 1.255309, 8.130874], [1.945615, 5.161676, 8.130666], [4.145183, 3.438239, 8.136534], [6.329676, 1.817229, 8.132236], [2.172372, 3.250887, 6.226613], [9.947108, 4.300196, 5.986529], [6.687681, -0.172605, 6.226265], [0.607603, 1.039626, 6.230952], [8.244148, 2.034791, 6.228418], [3.035725, 0.222973, 16.290139], [8.641903, 5.693759, 16.281483], [5.744871, 0.145958, 16.294019], [5.821264, 2.840736, 16.288787], [5.814045, 5.682209, 16.042012], [4.431106, 1.5318, 18.261079], [7.20586, -1.200689, 18.193834], [4.460409, 7.046299, 18.19276], [7.16471, 4.310907, 18.192041], [4.418844, -1.25955, 18.192894], [5.818115, 2.925929, 0.013191], [5.812401, 5.677701, 0.01285], [3.043521, 0.139646, 0.013036], [8.565135, 5.683186, 0.013494], [5.823654, 0.146084, 0.014018], [7.164763, 4.307592, 1.981871], [4.418218, -1.260773, 1.981027], [4.430815, 1.533506, 1.918331], [7.206584, -1.20173, 1.98233], [4.458332, 7.047933, 1.981282], [8.645776, 5.688681, 3.884977], [5.741161, 0.140022, 3.88248], [0.297012, 0.07979, 3.889278], [5.808587, 5.679548, 4.127912], [3.038848, 0.222551, 3.882221], [2.749014, -0.713188, 13.930749], [7.689604, 6.020713, 13.927239], [4.433879, 1.506006, 14.165757], [3.930726, 5.369876, 13.951537], [6.133986, 3.795175, 13.950742], [4.71228, -0.37953, 12.049288], [6.88719, -2.07217, 12.051377], [3.55759, 7.357466, 12.057763], [5.824027, 5.702163, 11.992354], [2.559683, 1.240008, 12.062035], [3.865575, 5.419326, 10.095529], [6.079949, 3.736015, 10.097502], [2.791157, -0.654716, 10.11432], [7.74726, 5.975805, 10.112739], [4.431056, 1.516775, 10.11282], [5.80741, 5.686565, 8.192467], [8.044399, 4.020285, 8.138589], [4.710222, -0.366754, 8.122653], [6.901208, -2.083807, 8.133393], [3.569322, 7.355206, 8.138702], [7.688946, 6.009443, 6.224724], [4.428306, 1.537931, 5.98246], [3.922467, 5.363903, 6.229838], [6.133543, 3.798157, 6.230299], [2.713559, -0.7192, 6.225691]]}, "relaxed_by_dft_angstrom": {"symbols": ["Pd", "Pd", "Pd", "Pd", "Pd", "Pd", "Pd", "Pd", "Pd", "Pd", "Pd", "Pd", "Pd", "Pd", "Pd", "Pd", "Pd", "Pd", "Pd", "Pd", "Pd", "Pd", "Pd", "Pd", "Pd", "Pd", "Pd", "Pd", "Pd", "Pd", "Pd", "Pd", "Pd", "Pd", "Pd", "Pd", "Pd", "Pd", "Pd", "Pd", "Pd", "Pd", "Pd", "Pd", "Pd", "Pd", "Pd", "Pd", "Pd", "Pd", "Pd", "Pd", "Pd", "Pd", "Pd", "Pd", "Pd", "Pd", "Pd", "Pd", "Pd", "Pd", "Pd", "Pd", "Pd", "Pd", "Pd", "Pd", "Pd", "Pd", "Pd", "Pd", "Pd", "Pd", "Pd", "Pd", "Pd", "Pd", "Pd", "Pd", "Ru", "Pd", "Pd", "Pd", "Pd", "Pd", "Pd", "Pd", "Pd", "Pd", "Pd", "Pd", "Pd", "Pd", "Pd", "Pd", "Pd", "Pd", "Pd", "Pd"], "cell": [[8.290332, -2.763444, 0.0], [2.763444, 8.290332, 0.0], [0.0, 0.0, 20.149965]], "positions": [[8.55883, 2.982819, 16.292458], [3.120064, 2.915295, 16.294937], [2.973017, 5.663908, 16.292898], [0.29184, 0.079915, 16.288905], [8.569412, 0.149505, 16.041025], [9.952818, 4.298851, 18.252968], [4.44196, 4.326303, 18.191894], [7.221409, 1.520907, 18.197211], [1.636627, 1.543212, 18.192019], [1.651858, 4.266827, 18.195081], [0.288267, 0.160734, 0.012348], [8.576299, 0.151915, 0.013942], [8.570852, 2.906413, 0.013888], [3.037776, 2.92031, 0.012708], [3.056896, 5.673907, 0.012022], [1.636263, 1.544667, 1.981406], [1.655904, 4.267307, 1.981592], [9.956534, 4.297275, 1.921652], [4.442946, 4.327108, 1.981509], [7.223872, 1.522158, 1.981796], [3.11871, 2.924929, 3.88391], [2.976097, 5.667456, 3.885682], [5.824258, 2.847256, 3.884761], [8.578114, 0.150544, 4.126758], [8.563694, 2.984128, 3.886429], [8.242753, 2.028455, 13.952446], [2.180524, 3.254068, 13.955272], [9.947389, 4.303754, 14.195375], [6.646258, -0.172205, 13.925037], [0.605293, 1.045322, 13.948232], [1.949089, 5.164335, 12.060476], [4.150105, 3.463027, 12.05518], [6.297987, 1.789841, 12.062775], [8.590054, 0.150826, 11.996499], [8.040369, 3.997459, 12.053367], [6.603004, -0.126514, 10.125915], [0.560686, 0.976118, 10.101067], [8.294831, 2.090511, 10.099749], [2.236331, 3.194632, 10.094904], [9.948197, 4.300707, 10.096172], [8.562953, 0.150137, 8.202109], [2.527555, 1.254018, 8.131346], [1.946158, 5.161524, 8.131984], [4.146966, 3.434486, 8.136337], [6.330678, 1.813084, 8.130882], [2.175159, 3.246827, 6.229011], [9.948283, 4.298974, 5.987559], [6.689047, -0.17626, 6.22334], [0.609086, 1.035346, 6.23094], [8.247656, 2.033168, 6.231103], [3.039539, 0.216747, 16.291325], [8.635767, 5.687723, 16.281074], [5.746125, 0.143592, 16.294392], [5.817172, 2.843732, 16.292585], [5.812039, 5.685862, 16.046696], [4.430228, 1.533029, 18.262146], [7.206746, -1.201699, 18.193553], [4.456908, 7.047122, 18.193836], [7.163209, 4.309795, 18.194631], [4.41932, -1.258658, 18.193484], [5.81681, 2.925976, 0.014159], [5.810749, 5.679237, 0.011479], [3.042218, 0.14127, 0.013479], [8.565011, 5.6833, 0.012909], [5.822729, 0.145536, 0.014884], [7.16422, 4.310107, 1.981589], [4.418051, -1.259727, 1.980798], [4.429181, 1.534781, 1.91858], [7.206933, -1.201492, 1.981825], [4.457799, 7.047876, 1.981068], [8.644243, 5.690523, 3.884519], [5.743523, 0.143157, 3.880941], [0.295681, 0.080502, 3.888989], [5.808291, 5.679482, 4.127835], [3.039129, 0.221132, 3.880924], [2.755742, -0.70255, 13.924329], [7.688616, 6.026319, 13.924848], [4.431995, 1.514561, 14.166992], [3.934296, 5.374219, 13.952339], [6.138139, 3.797189, 13.953424], [4.71756, -0.386148, 12.044192], [6.889245, -2.075173, 12.051159], [3.557637, 7.361509, 12.060353], [5.819507, 5.69913, 11.991325], [2.56593, 1.244001, 12.060663], [3.864916, 5.417475, 10.09616], [6.082044, 3.733831, 10.095329], [2.791576, -0.653938, 10.118365], [7.746529, 5.976717, 10.114163], [4.434423, 1.514535, 10.112284], [5.80676, 5.68659, 8.191953], [8.043342, 4.022581, 8.141465], [4.710418, -0.369687, 8.120894], [6.903804, -2.085197, 8.133041], [3.573942, 7.353638, 8.139704], [7.691319, 6.003825, 6.225111], [4.431128, 1.535322, 5.981306], [3.922635, 5.362704, 6.230622], [6.133025, 3.795131, 6.230076], [2.717577, -0.721099, 6.224512]]}}, {"cell": "Σ5(100) twist boundary with one Ru", "site": "in place of one Pd, 0.0 Å from site 2, 12 neighbours at 2.79–2.84 Å and the next at 3.88", "energy_from_the_grain_eV": 0.611, "k_mesh": [4, 4, 2], "energy_eV": -697469.7974699987, "stress_GPa": [[2.3744, 0.0, -0.0], [0.0, 2.3744, 0.0], [-0.0, 0.0, -0.1632]], "total_site_moment_bohr_magnetons": 0.0, "start_made_by": "relaxation in the learned potential PET-OMat", "start_angstrom": {"symbols": ["Pd", "Pd", "Pd", "Pd", "Pd", "Pd", "Pd", "Pd", "Pd", "Pd", "Pd", "Pd", "Pd", "Pd", "Pd", "Pd", "Pd", "Pd", "Pd", "Pd", "Pd", "Pd", "Pd", "Pd", "Pd", "Pd", "Pd", "Pd", "Pd", "Pd", "Pd", "Pd", "Pd", "Pd", "Pd", "Pd", "Pd", "Pd", "Pd", "Pd", "Pd", "Pd", "Pd", "Pd", "Pd", "Pd", "Pd", "Pd", "Pd", "Pd", "Pd", "Pd", "Pd", "Pd", "Pd", "Pd", "Pd", "Pd", "Pd", "Pd", "Pd", "Pd", "Pd", "Pd", "Pd", "Pd", "Pd", "Pd", "Pd", "Pd", "Pd", "Pd", "Pd", "Pd", "Pd", "Pd", "Pd", "Ru", "Pd", "Pd", "Pd", "Pd", "Pd", "Pd", "Pd", "Pd", "Pd", "Pd", "Pd", "Pd", "Pd", "Pd", "Pd", "Pd", "Pd", "Pd", "Pd", "Pd", "Pd", "Pd"], "cell": [[8.290332, -2.763444, 0.0], [2.763444, 8.290332, 0.0], [0.0, 0.0, 20.149965]], "positions": [[8.556843, 2.993755, 16.299374], [3.14359, 2.923131, 16.281461], [2.969876, 5.66365, 16.299374], [0.29998, 0.076683, 16.299374], [8.573577, 0.153497, 16.043619], [9.955299, 4.298663, 18.261151], [4.441599, 4.32357, 18.193882], [7.216762, 1.522032, 18.193882], [1.640061, 1.548407, 18.193882], [1.649615, 4.264202, 18.192182], [0.290808, 0.161261, 0.013502], [8.573577, 0.153497, 0.0132], [8.566015, 2.909179, 0.013502], [3.034432, 2.92193, 0.01656], [3.054451, 5.672823, 0.013502], [1.635589, 1.546325, 1.981766], [1.651297, 4.269057, 1.98151], [9.955299, 4.298663, 1.918335], [4.439517, 4.328042, 1.981766], [7.221234, 1.524113, 1.981766], [3.117696, 2.92761, 3.883412], [2.974872, 5.668928, 3.883333], [5.820802, 2.845934, 3.883412], [8.573577, 0.153497, 4.12631], [8.56212, 2.988759, 3.883333], [8.246472, 2.036066, 13.963052], [2.18754, 3.216056, 13.948709], [9.955299, 4.298663, 14.205115], [6.669283, -0.145617, 13.948709], [0.61035, 1.034373, 13.963052], [1.950211, 5.1571, 12.066841], [4.14336, 3.43034, 12.065368], [6.323532, 1.820271, 12.065368], [8.573577, 0.153497, 12.000181], [8.050293, 4.01342, 12.066841], [6.627689, -0.120737, 10.095145], [0.555816, 0.971395, 10.097369], [8.301006, 2.099044, 10.097369], [2.229134, 3.191174, 10.095145], [9.955299, 4.298663, 10.096366], [8.573577, 0.153497, 8.190838], [2.524017, 1.251505, 8.127188], [1.953567, 5.159899, 8.12526], [4.144697, 3.439614, 8.127188], [6.332806, 1.818934, 8.127188], [2.16851, 3.245122, 6.22489], [9.955299, 4.298663, 5.980233], [6.688313, -0.174684, 6.22489], [0.610175, 1.035301, 6.224048], [8.246648, 2.035137, 6.224048], [3.0405, 0.250398, 16.281461], [8.650391, 5.69712, 16.299374], [5.713232, 0.147307, 16.281461], [5.816323, 2.82004, 16.281461], [5.810133, 5.680385, 16.043619], [4.428411, 1.535219, 18.271709], [7.207208, -1.193764, 18.192182], [4.462873, 7.046755, 18.192182], [7.157394, 4.314015, 18.192182], [4.415224, -1.253132, 18.193882], [5.815123, 2.929199, 0.01656], [5.810133, 5.680385, 0.0132], [3.0417, 0.14124, 0.01656], [8.565815, 5.687948, 0.013502], [5.82239, 0.148508, 0.01656], [7.16225, 4.312334, 1.98151], [4.417306, -1.257604, 1.981766], [4.428411, 1.535219, 1.919329], [7.205526, -1.198619, 1.98151], [4.458017, 7.048436, 1.98151], [8.645395, 5.691842, 3.883333], [5.739127, 0.142828, 3.883412], [0.294703, 0.081679, 3.883333], [5.810133, 5.680385, 4.12631], [3.03602, 0.224504, 3.883412], [2.747575, -0.705652, 13.948709], [7.692702, 6.00749, 13.963052], [4.428411, 1.535219, 14.147156], [3.927565, 5.35328, 13.963052], [6.109248, 3.77609, 13.948709], [4.713463, -0.359902, 12.065368], [6.906612, -2.086662, 12.066841], [3.569974, 7.34735, 12.066841], [5.810133, 5.680385, 12.000181], [2.53329, 1.250168, 12.065368], [3.864587, 5.407814, 10.097369], [6.084367, 3.734496, 10.095145], [2.772455, -0.664058, 10.095145], [7.75568, 5.952956, 10.097369], [4.428411, 1.535219, 10.08902], [5.810133, 5.680385, 8.190838], [8.053091, 4.010064, 8.12526], [4.712126, -0.369175, 8.127188], [6.903256, -2.089461, 8.12526], [3.567176, 7.350707, 8.12526], [7.691773, 6.007315, 6.224048], [4.428411, 1.535219, 5.983077], [3.928493, 5.353456, 6.224048], [6.138314, 3.795121, 6.22489], [2.718509, -0.724683, 6.22489]]}, "relaxed_by_dft_angstrom": {"symbols": ["Pd", "Pd", "Pd", "Pd", "Pd", "Pd", "Pd", "Pd", "Pd", "Pd", "Pd", "Pd", "Pd", "Pd", "Pd", "Pd", "Pd", "Pd", "Pd", "Pd", "Pd", "Pd", "Pd", "Pd", "Pd", "Pd", "Pd", "Pd", "Pd", "Pd", "Pd", "Pd", "Pd", "Pd", "Pd", "Pd", "Pd", "Pd", "Pd", "Pd", "Pd", "Pd", "Pd", "Pd", "Pd", "Pd", "Pd", "Pd", "Pd", "Pd", "Pd", "Pd", "Pd", "Pd", "Pd", "Pd", "Pd", "Pd", "Pd", "Pd", "Pd", "Pd", "Pd", "Pd", "Pd", "Pd", "Pd", "Pd", "Pd", "Pd", "Pd", "Pd", "Pd", "Pd", "Pd", "Pd", "Pd", "Ru", "Pd", "Pd", "Pd", "Pd", "Pd", "Pd", "Pd", "Pd", "Pd", "Pd", "Pd", "Pd", "Pd", "Pd", "Pd", "Pd", "Pd", "Pd", "Pd", "Pd", "Pd", "Pd"], "cell": [[8.290332, -2.763444, 0.0], [2.763444, 8.290332, 0.0], [0.0, 0.0, 20.149965]], "positions": [[8.559308, 2.991475, 16.297265], [3.152059, 2.926201, 16.276028], [2.972156, 5.666115, 16.297265], [0.297515, 0.078964, 16.297265], [8.573577, 0.153497, 16.038812], [9.955299, 4.298663, 18.260335], [4.444521, 4.327849, 18.191383], [7.221041, 1.51911, 18.191383], [1.635782, 1.551328, 18.191383], [1.65692, 4.262618, 18.187846], [0.290095, 0.162163, 0.012589], [8.573577, 0.153497, 0.011236], [8.566727, 2.908275, 0.012589], [3.03562, 2.922087, 0.013159], [3.055355, 5.673535, 0.012589], [1.636113, 1.546413, 1.980658], [1.6504, 4.269292, 1.980853], [9.955299, 4.298663, 1.919412], [4.439605, 4.327518, 1.980658], [7.22071, 1.524026, 1.980658], [3.114774, 2.924959, 3.882697], [2.974971, 5.667233, 3.883666], [5.818151, 2.848856, 3.882697], [8.573577, 0.153497, 4.127323], [8.560426, 2.98866, 3.883666], [8.276445, 2.027503, 13.958417], [2.204588, 3.201481, 13.946758], [9.955299, 4.298663, 14.207957], [6.652234, -0.131043, 13.946758], [0.580377, 1.042935, 13.958417], [1.95458, 5.158587, 12.068604], [4.142544, 3.428112, 12.072845], [6.321304, 1.821086, 12.072845], [8.573577, 0.153497, 12.001023], [8.05178, 4.00905, 12.068604], [6.627065, -0.119981, 10.098563], [0.56293, 0.972195, 10.103255], [8.293893, 2.098243, 10.103255], [2.229758, 3.190419, 10.098563], [9.955299, 4.298663, 10.099377], [8.573577, 0.153497, 8.191832], [2.523275, 1.25128, 8.12638], [1.950081, 5.157913, 8.131023], [4.144472, 3.440355, 8.12638], [6.333547, 1.819159, 8.12638], [2.167544, 3.244152, 6.225485], [9.955299, 4.298663, 5.983466], [6.689279, -0.173714, 6.225485], [0.607351, 1.031707, 6.226409], [8.249471, 2.038731, 6.226409], [3.03743, 0.258866, 16.276028], [8.648111, 5.694655, 16.297265], [5.704764, 0.144238, 16.276028], [5.819393, 2.811572, 16.276028], [5.810133, 5.680385, 16.038812], [4.428411, 1.535219, 18.266097], [7.199902, -1.19218, 18.187846], [4.464456, 7.05406, 18.187846], [7.155811, 4.30671, 18.187846], [4.412302, -1.25741, 18.191383], [5.815279, 2.92801, 0.013159], [5.810133, 5.680385, 0.011236], [3.041544, 0.142428, 0.013159], [8.564912, 5.687235, 0.012589], [5.821203, 0.148352, 0.013159], [7.162484, 4.313231, 1.980853], [4.417218, -1.25708, 1.980658], [4.428411, 1.535219, 1.918184], [7.206423, -1.198854, 1.980853], [4.457783, 7.04754, 1.980853], [8.645296, 5.693537, 3.883666], [5.742048, 0.145479, 3.882697], [0.296397, 0.081779, 3.883666], [5.810133, 5.680385, 4.127323], [3.038671, 0.221582, 3.882697], [2.762149, -0.688604, 13.946758], [7.684139, 5.977517, 13.958417], [4.428411, 1.535219, 14.159316], [3.936128, 5.383253, 13.958417], [6.094674, 3.759042, 13.946758], [4.714278, -0.357673, 12.072845], [6.902242, -2.088149, 12.068604], [3.568487, 7.35172, 12.068604], [5.810133, 5.680385, 12.001023], [2.535519, 1.249352, 12.072845], [3.865387, 5.4007, 10.103255], [6.083611, 3.733873, 10.098563], [2.773211, -0.663434, 10.098563], [7.754879, 5.96007, 10.103255], [4.428411, 1.535219, 10.086159], [5.810133, 5.680385, 8.191832], [8.051106, 4.01355, 8.131023], [4.712351, -0.369917, 8.12638], [6.906742, -2.087475, 8.131023], [3.569161, 7.34722, 8.131023], [7.695367, 6.004491, 6.226409], [4.428411, 1.535219, 5.982913], [3.924899, 5.356279, 6.226409], [6.137344, 3.796087, 6.225485], [2.719478, -0.725648, 6.225485]]}}], "run_times": ["r²SCAN equation of state in the DFT code (1 atoms): 6 s on 16 vCPUs (AMD EPYC).", "vibrations with the learned potential PET-OMat (108 atoms): 68 s on 16 vCPUs (Intel Xeon).", "search for sites, and vibrations, with the learned potential PET-OMat, 4 runs (88 to 108 atoms): 86 to 176 s each on 16 vCPUs (Intel Xeon).", "r²SCAN relaxation, 15 runs (88 to 108 atoms): 31 to 1,162 s each on 16 vCPUs (AMD EPYC, Intel Xeon).", "search for the boundary's structure with the learned potential PET-OMat, 3 runs (88 to 100 atoms): 54 to 67 s each on 16 vCPUs (AMD EPYC, Intel Xeon)."]}